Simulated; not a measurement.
{"material": "Zn in Ta at 800 K", "family": "solutes at the grain boundaries of liners, plugs and other chip metals", "design": {"metal": "Ta", "solute": "Zn", "kelvin": 800}, "subject": "A solute's segregation to high-angle grain boundaries of a metal", "method": "The DFT code: r²SCAN with PAW at 420 eV and Gaussian smearing of 0.2 eV, extrapolated to none, with spin where the host is Co, and a starting spin on solutes that may keep one. One solute lies in a crystal of 96 to 128 atoms, or at one of three high-angle boundaries in a periodic bicrystal of 80 to 112. The learned potential PET-OMat (or PET-MAD, for Ti, and for O and F in Co, Mo and W) picks up to four sites at each, and DFT relaxes them. The boundaries' widths, the harmonic vibrations and the thermal expansion come from such a potential. White and Coghlan's isotherm combines the sites. Each energy is corrected, from DFT's stress, for the strain that the cell would release if the grain could swell or the boundary widen. The boundary's stiffness is the potential's.", "check_against_measurements": {"summary": "No usable free energy of one solute was found measured in any of these metals, so the checks are on others. On fourteen pairs in Cu, Ni, Al, Pt and Nb, the change between two solutes was 0.28 eV off, against 0.46 for predicting no change, and on ten in Fe it was 0.55 against 0.35, mostly since P and S were 1.1 and 0.7 eV too strong, with nearly every large change in the right direction. The measured values were about 0.6 of ours, so the error grows with the strength. Four pairs in hcp metals were checked, which is too few for a verdict. Ca and Y in Mg (−0.37 and −0.25 eV) were near the −0.32 and −0.27 that we derived from single boundaries' profiles (Mouhib 2024, whose own value from the peak is about −0.16, and Robson 2016). Co and Cr in Zr were too strong by 1.2 and 0.5 eV, against tracer diffusion's −0.07 and 0 (Corvalán Moya 2007), and the cause is unchecked. In an as-grown Ru film, which needn't be at equilibrium, one impurity that segregates in our calculation wasn't enriched at the boundaries (Wang and co-workers). Nothing checks the deepest site or the added volume, and the clean boundaries' energies, which the reports print, failed a check against hot metals, by threefold in W and Mo.", "properties": {"free energy of segregation to the boundaries": {"bar": "unchecked", "least_change_taken_as_resolved": "0.7 eV"}}, "failed": {"a clean boundary's energy": "an error in a change of 0.60 in the logarithm, against a bar of 0.30 and 0.50 for predicting no change"}}, "limits": "Three ordered boundaries stand for a polycrystal's. The sites fill independently, so solutes neither attract nor repel one another, beyond their own images 5 to 10 Å away. Whether the solute would dissolve or precipitate isn't tested. A site is set aside if the boundary rebuilds around it and stays so without the solute. In the small cell one grain can slide about 1 Å towards a solute. Such sites are kept, and their number is rough. A solute with no preference comes out near −0.05 eV, since the sites that are counted can make several monolayers. The boundaries in Ti, hcp Co and Au include twins or other boundaries of low energy, since some that are more general rebuild in the potential. r²SCAN in the DFT code gives hcp Co a fault of −75 mJ/m², against a measured 27 (Korner 1983), and magnetises Pd, which is held nonmagnetic here. The causes are unchecked. A solute with spin starts from one state in each cell, and no lower one is sought. In test cells of non-magnetic metals, of which only Cu's had a grain boundary, other starts lowered none by more than 0.13 eV, except Co in Au (0.7 eV). At the twist boundaries of Ti and hcp Co, the k-mesh lacks some of the cell's symmetry along its long axis, which the DFT code may warn of. The effect wasn't measured.", "values": [{"property": "volume that one dissolved atom adds", "value": -3.46, "unit": "Å³"}, {"property": "free energy of segregation to the boundaries", "value": -0.915, "unit": "eV"}, {"property": "segregation energy at the deepest site that was calculated", "value": -0.935, "unit": "eV"}], "free_energy_of_segregation_eV_by_kelvin": {"400": -0.843, "500": -0.864, "600": -0.881, "700": -0.898, "800": -0.915, "900": -0.933}, "report": "Ta is bcc here, with a = 3.305 Å and a bulk modulus of 202 GPa.\nIn the grain, Zn (in place of one Ta, 14 neighbours at 2.87–3.32 Å and the next at 4.66) changes the volume by -3.46 Å³, or -19% of one Ta atom's. The learned potential PET-OMat relaxed that cell, and r²SCAN relaxed it further.\nThe energy to move one Zn from the grain to each site, without vibrations, so that a negative one attracts it. The learned potential PET-OMat picked and first relaxed these sites, and r²SCAN in the DFT code relaxed them further wherever its forces asked for that. A site's number names a place in that clean boundary, and is the same for every solute in this metal. Its count can take in other sites that are nearly alike.\n  Σ11(332) tilt, clean 1.24 J/m² at 0 K:\n    -0.94 eV, counted as 7.8 sites/nm² (in place of one Ta, 0.1 Å from site 1, with like sites only 3.05 Å apart, 12 neighbours at 2.63–3.25 Å and the next at 4.38)\n  Σ5(310) tilt, clean 1.55 J/m² at 0 K:\n    -0.71 eV, counted as 11.6 sites/nm² (interstitial, with like sites only 2.83 Å apart, 10 neighbours at 2.48–3.37 Å and the next at 3.97)\n    -0.57 eV, counted as 11.6 sites/nm² (in place of one Ta, 0.3 Å from site 2, 11 neighbours at 2.67–3.39 Å and the next at 3.92)\n    -0.20 eV, counted as 11.6 sites/nm² (in place of one Ta, 0.4 Å from site 1, with like sites only 2.94 Å apart, 10 neighbours at 2.68–3.27 Å and the next at 3.55)\n  Σ5(210) tilt, clean 1.50 J/m² at 0 K:\n    -0.73 eV, counted as 4.1 sites/nm² (in place of one Ta, 0.1 Å from site 2, 12 neighbours at 2.71–3.30 Å and the next at 4.42)\n    -0.66 eV, counted as 4.1 sites/nm² (in place of one Ta, 0.3 Å from site 4, 12 neighbours at 2.68–3.29 Å and the next at 4.14)\n    -0.59 eV, counted as 4.1 sites/nm² (in place of one Ta, 0.3 Å from site 4, 12 neighbours at 2.68–3.30 Å and the next at 4.15)\n    -0.52 eV, counted as 4.1 sites/nm² (interstitial, 10 neighbours at 2.52–3.20 Å and the next at 4.00)\nTo the three boundaries together, at 800 K and a quarter of a monolayer, the free energy of segregation is -0.92 eV. It would be -0.75 without the vibrations and thermal expansion, which are the learned potential's, on the structures that it relaxed.\nThe isotherm gives every solute a lone atom's energy, even on neighbouring sites. If only every second one could fill where like sites are marked as close, and no site but those listed, the free energy would be -0.86 eV.", "cells": [{"cell": "clean grain", "k_mesh": [4, 4, 4], "energy_eV": -1272872.4726593425, "stress_GPa": [[-0.051, 0.0, -0.0], [0.0, -0.051, 0.0], [-0.0, 0.0, -0.051]], "total_site_moment_bohr_magnetons": 0.0, "start_made_by": "the ideal lattice", "start_angstrom": {"symbols": ["Ta", "Ta", "Ta", "Ta", "Ta", "Ta", "Ta", "Ta", "Ta", "Ta", "Ta", "Ta", "Ta", "Ta", "Ta", "Ta", "Ta", "Ta", "Ta", "Ta", "Ta", "Ta", "Ta", "Ta", "Ta", "Ta", "Ta", "Ta", "Ta", "Ta", "Ta", "Ta", "Ta", "Ta", "Ta", "Ta", "Ta", "Ta", "Ta", "Ta", "Ta", "Ta", "Ta", "Ta", "Ta", "Ta", "Ta", "Ta", "Ta", "Ta", "Ta", "Ta", "Ta", "Ta", "Ta", "Ta", "Ta", "Ta", "Ta", "Ta", "Ta", "Ta", "Ta", "Ta", "Ta", "Ta", "Ta", "Ta", "Ta", "Ta", "Ta", "Ta", "Ta", "Ta", "Ta", "Ta", "Ta", "Ta", "Ta", "Ta", "Ta", "Ta", "Ta", "Ta", "Ta", "Ta", "Ta", "Ta", "Ta", "Ta", "Ta", "Ta", "Ta", "Ta", "Ta", "Ta", "Ta", "Ta", "Ta", "Ta", "Ta", "Ta", "Ta", "Ta", "Ta", "Ta", "Ta", "Ta", "Ta", "Ta", "Ta", "Ta", "Ta", "Ta", "Ta", "Ta", "Ta", "Ta", "Ta", "Ta", "Ta", "Ta", "Ta", "Ta", "Ta", "Ta", "Ta", "Ta"], "cell": [[13.2208, 0.0, 0.0], [0.0, 13.2208, 0.0], [0.0, 0.0, 13.2208]], "positions": [[0.0, 0.0, 0.0], [1.6526, 1.6526, 1.6526], [0.0, 0.0, 3.3052], [1.6526, 1.6526, 4.9578], [0.0, 0.0, 6.6104], [1.6526, 1.6526, 8.263], [0.0, 0.0, 9.9156], [1.6526, 1.6526, 11.5682], [0.0, 3.3052, 0.0], [1.6526, 4.9578, 1.6526], [0.0, 3.3052, 3.3052], [1.6526, 4.9578, 4.9578], [0.0, 3.3052, 6.6104], [1.6526, 4.9578, 8.263], [0.0, 3.3052, 9.9156], [1.6526, 4.9578, 11.5682], [0.0, 6.6104, 0.0], [1.6526, 8.263, 1.6526], [0.0, 6.6104, 3.3052], [1.6526, 8.263, 4.9578], [0.0, 6.6104, 6.6104], [1.6526, 8.263, 8.263], [0.0, 6.6104, 9.9156], [1.6526, 8.263, 11.5682], [0.0, 9.9156, 0.0], [1.6526, 11.5682, 1.6526], [0.0, 9.9156, 3.3052], [1.6526, 11.5682, 4.9578], [0.0, 9.9156, 6.6104], [1.6526, 11.5682, 8.263], [0.0, 9.9156, 9.9156], [1.6526, 11.5682, 11.5682], [3.3052, 0.0, 0.0], [4.9578, 1.6526, 1.6526], [3.3052, 0.0, 3.3052], [4.9578, 1.6526, 4.9578], [3.3052, 0.0, 6.6104], [4.9578, 1.6526, 8.263], [3.3052, 0.0, 9.9156], [4.9578, 1.6526, 11.5682], [3.3052, 3.3052, 0.0], [4.9578, 4.9578, 1.6526], [3.3052, 3.3052, 3.3052], [4.9578, 4.9578, 4.9578], [3.3052, 3.3052, 6.6104], [4.9578, 4.9578, 8.263], [3.3052, 3.3052, 9.9156], [4.9578, 4.9578, 11.5682], [3.3052, 6.6104, 0.0], [4.9578, 8.263, 1.6526], [3.3052, 6.6104, 3.3052], [4.9578, 8.263, 4.9578], [3.3052, 6.6104, 6.6104], [4.9578, 8.263, 8.263], [3.3052, 6.6104, 9.9156], [4.9578, 8.263, 11.5682], [3.3052, 9.9156, 0.0], [4.9578, 11.5682, 1.6526], [3.3052, 9.9156, 3.3052], [4.9578, 11.5682, 4.9578], [3.3052, 9.9156, 6.6104], [4.9578, 11.5682, 8.263], [3.3052, 9.9156, 9.9156], [4.9578, 11.5682, 11.5682], [6.6104, 0.0, 0.0], [8.263, 1.6526, 1.6526], [6.6104, 0.0, 3.3052], [8.263, 1.6526, 4.9578], [6.6104, 0.0, 6.6104], [8.263, 1.6526, 8.263], [6.6104, 0.0, 9.9156], [8.263, 1.6526, 11.5682], [6.6104, 3.3052, 0.0], [8.263, 4.9578, 1.6526], [6.6104, 3.3052, 3.3052], [8.263, 4.9578, 4.9578], [6.6104, 3.3052, 6.6104], [8.263, 4.9578, 8.263], [6.6104, 3.3052, 9.9156], [8.263, 4.9578, 11.5682], [6.6104, 6.6104, 0.0], [8.263, 8.263, 1.6526], [6.6104, 6.6104, 3.3052], [8.263, 8.263, 4.9578], [6.6104, 6.6104, 6.6104], [8.263, 8.263, 8.263], [6.6104, 6.6104, 9.9156], [8.263, 8.263, 11.5682], [6.6104, 9.9156, 0.0], [8.263, 11.5682, 1.6526], [6.6104, 9.9156, 3.3052], [8.263, 11.5682, 4.9578], [6.6104, 9.9156, 6.6104], [8.263, 11.5682, 8.263], [6.6104, 9.9156, 9.9156], [8.263, 11.5682, 11.5682], [9.9156, 0.0, 0.0], [11.5682, 1.6526, 1.6526], [9.9156, 0.0, 3.3052], [11.5682, 1.6526, 4.9578], [9.9156, 0.0, 6.6104], [11.5682, 1.6526, 8.263], [9.9156, 0.0, 9.9156], [11.5682, 1.6526, 11.5682], [9.9156, 3.3052, 0.0], [11.5682, 4.9578, 1.6526], [9.9156, 3.3052, 3.3052], [11.5682, 4.9578, 4.9578], [9.9156, 3.3052, 6.6104], [11.5682, 4.9578, 8.263], [9.9156, 3.3052, 9.9156], [11.5682, 4.9578, 11.5682], [9.9156, 6.6104, 0.0], [11.5682, 8.263, 1.6526], [9.9156, 6.6104, 3.3052], [11.5682, 8.263, 4.9578], [9.9156, 6.6104, 6.6104], [11.5682, 8.263, 8.263], [9.9156, 6.6104, 9.9156], [11.5682, 8.263, 11.5682], [9.9156, 9.9156, 0.0], [11.5682, 11.5682, 1.6526], [9.9156, 9.9156, 3.3052], [11.5682, 11.5682, 4.9578], [9.9156, 9.9156, 6.6104], [11.5682, 11.5682, 8.263], [9.9156, 9.9156, 9.9156], [11.5682, 11.5682, 11.5682]]}, "relaxed_by_dft_angstrom": {"symbols": ["Ta", "Ta", "Ta", "Ta", "Ta", "Ta", "Ta", "Ta", "Ta", "Ta", "Ta", "Ta", "Ta", "Ta", "Ta", "Ta", "Ta", "Ta", "Ta", "Ta", "Ta", "Ta", "Ta", "Ta", "Ta", "Ta", "Ta", "Ta", "Ta", "Ta", "Ta", "Ta", "Ta", "Ta", "Ta", "Ta", "Ta", "Ta", "Ta", "Ta", "Ta", "Ta", "Ta", "Ta", "Ta", "Ta", "Ta", "Ta", "Ta", "Ta", "Ta", "Ta", "Ta", "Ta", "Ta", "Ta", "Ta", "Ta", "Ta", "Ta", "Ta", "Ta", "Ta", "Ta", "Ta", "Ta", "Ta", "Ta", "Ta", "Ta", "Ta", "Ta", "Ta", "Ta", "Ta", "Ta", "Ta", "Ta", "Ta", "Ta", "Ta", "Ta", "Ta", "Ta", "Ta", "Ta", "Ta", "Ta", "Ta", "Ta", "Ta", "Ta", "Ta", "Ta", "Ta", "Ta", "Ta", "Ta", "Ta", "Ta", "Ta", "Ta", "Ta", "Ta", "Ta", "Ta", "Ta", "Ta", "Ta", "Ta", "Ta", "Ta", "Ta", "Ta", "Ta", "Ta", "Ta", "Ta", "Ta", "Ta", "Ta", "Ta", "Ta", "Ta", "Ta", "Ta", "Ta", "Ta"], "cell": [[13.2208, 0.0, 0.0], [0.0, 13.2208, 0.0], [0.0, 0.0, 13.2208]], "positions": [[-0.0, -0.0, -0.0], [1.6526, 1.6526, 1.6526], [-0.0, -0.0, 3.3052], [1.6526, 1.6526, 4.9578], [-0.0, -0.0, 6.6104], [1.6526, 1.6526, 8.263], [-0.0, -0.0, 9.9156], [1.6526, 1.6526, 11.5682], [-0.0, 3.3052, -0.0], [1.6526, 4.9578, 1.6526], [-0.0, 3.3052, 3.3052], [1.6526, 4.9578, 4.9578], [-0.0, 3.3052, 6.6104], [1.6526, 4.9578, 8.263], [-0.0, 3.3052, 9.9156], [1.6526, 4.9578, 11.5682], [-0.0, 6.6104, -0.0], [1.6526, 8.263, 1.6526], [-0.0, 6.6104, 3.3052], [1.6526, 8.263, 4.9578], [-0.0, 6.6104, 6.6104], [1.6526, 8.263, 8.263], [-0.0, 6.6104, 9.9156], [1.6526, 8.263, 11.5682], [-0.0, 9.9156, -0.0], [1.6526, 11.5682, 1.6526], [-0.0, 9.9156, 3.3052], [1.6526, 11.5682, 4.9578], [-0.0, 9.9156, 6.6104], [1.6526, 11.5682, 8.263], [-0.0, 9.9156, 9.9156], [1.6526, 11.5682, 11.5682], [3.3052, -0.0, -0.0], [4.9578, 1.6526, 1.6526], [3.3052, -0.0, 3.3052], [4.9578, 1.6526, 4.9578], [3.3052, -0.0, 6.6104], [4.9578, 1.6526, 8.263], [3.3052, -0.0, 9.9156], [4.9578, 1.6526, 11.5682], [3.3052, 3.3052, -0.0], [4.9578, 4.9578, 1.6526], [3.3052, 3.3052, 3.3052], [4.9578, 4.9578, 4.9578], [3.3052, 3.3052, 6.6104], [4.9578, 4.9578, 8.263], [3.3052, 3.3052, 9.9156], [4.9578, 4.9578, 11.5682], [3.3052, 6.6104, -0.0], [4.9578, 8.263, 1.6526], [3.3052, 6.6104, 3.3052], [4.9578, 8.263, 4.9578], [3.3052, 6.6104, 6.6104], [4.9578, 8.263, 8.263], [3.3052, 6.6104, 9.9156], [4.9578, 8.263, 11.5682], [3.3052, 9.9156, -0.0], [4.9578, 11.5682, 1.6526], [3.3052, 9.9156, 3.3052], [4.9578, 11.5682, 4.9578], [3.3052, 9.9156, 6.6104], [4.9578, 11.5682, 8.263], [3.3052, 9.9156, 9.9156], [4.9578, 11.5682, 11.5682], [6.6104, -0.0, -0.0], [8.263, 1.6526, 1.6526], [6.6104, -0.0, 3.3052], [8.263, 1.6526, 4.9578], [6.6104, -0.0, 6.6104], [8.263, 1.6526, 8.263], [6.6104, -0.0, 9.9156], [8.263, 1.6526, 11.5682], [6.6104, 3.3052, -0.0], [8.263, 4.9578, 1.6526], [6.6104, 3.3052, 3.3052], [8.263, 4.9578, 4.9578], [6.6104, 3.3052, 6.6104], [8.263, 4.9578, 8.263], [6.6104, 3.3052, 9.9156], [8.263, 4.9578, 11.5682], [6.6104, 6.6104, -0.0], [8.263, 8.263, 1.6526], [6.6104, 6.6104, 3.3052], [8.263, 8.263, 4.9578], [6.6104, 6.6104, 6.6104], [8.263, 8.263, 8.263], [6.6104, 6.6104, 9.9156], [8.263, 8.263, 11.5682], [6.6104, 9.9156, -0.0], [8.263, 11.5682, 1.6526], [6.6104, 9.9156, 3.3052], [8.263, 11.5682, 4.9578], [6.6104, 9.9156, 6.6104], [8.263, 11.5682, 8.263], [6.6104, 9.9156, 9.9156], [8.263, 11.5682, 11.5682], [9.9156, -0.0, -0.0], [11.5682, 1.6526, 1.6526], [9.9156, -0.0, 3.3052], [11.5682, 1.6526, 4.9578], [9.9156, -0.0, 6.6104], [11.5682, 1.6526, 8.263], [9.9156, -0.0, 9.9156], [11.5682, 1.6526, 11.5682], [9.9156, 3.3052, -0.0], [11.5682, 4.9578, 1.6526], [9.9156, 3.3052, 3.3052], [11.5682, 4.9578, 4.9578], [9.9156, 3.3052, 6.6104], [11.5682, 4.9578, 8.263], [9.9156, 3.3052, 9.9156], [11.5682, 4.9578, 11.5682], [9.9156, 6.6104, -0.0], [11.5682, 8.263, 1.6526], [9.9156, 6.6104, 3.3052], [11.5682, 8.263, 4.9578], [9.9156, 6.6104, 6.6104], [11.5682, 8.263, 8.263], [9.9156, 6.6104, 9.9156], [11.5682, 8.263, 11.5682], [9.9156, 9.9156, -0.0], [11.5682, 11.5682, 1.6526], [9.9156, 9.9156, 3.3052], [11.5682, 11.5682, 4.9578], [9.9156, 9.9156, 6.6104], [11.5682, 11.5682, 8.263], [9.9156, 9.9156, 9.9156], [11.5682, 11.5682, 11.5682]]}}, {"cell": "grain with one Zn", "site": "in place of one Ta, 14 neighbours at 2.87–3.32 Å and the next at 4.66", "energy_from_the_grain_eV": 0.0, "k_mesh": [4, 4, 4], "energy_eV": -1266253.4695636558, "stress_GPa": [[0.2519, -0.0, -0.0], [-0.0, 0.2519, -0.0], [-0.0, -0.0, 0.2519]], "total_site_moment_bohr_magnetons": 0.0, "start_made_by": "relaxation in the learned potential PET-OMat", "start_angstrom": {"symbols": ["Zn", "Ta", "Ta", "Ta", "Ta", "Ta", "Ta", "Ta", "Ta", "Ta", "Ta", "Ta", "Ta", "Ta", "Ta", "Ta", "Ta", "Ta", "Ta", "Ta", "Ta", "Ta", "Ta", "Ta", "Ta", "Ta", "Ta", "Ta", "Ta", "Ta", "Ta", "Ta", "Ta", "Ta", "Ta", "Ta", "Ta", "Ta", "Ta", "Ta", "Ta", "Ta", "Ta", "Ta", "Ta", "Ta", "Ta", "Ta", "Ta", "Ta", "Ta", "Ta", "Ta", "Ta", "Ta", "Ta", "Ta", "Ta", "Ta", "Ta", "Ta", "Ta", "Ta", "Ta", "Ta", "Ta", "Ta", "Ta", "Ta", "Ta", "Ta", "Ta", "Ta", "Ta", "Ta", "Ta", "Ta", "Ta", "Ta", "Ta", "Ta", "Ta", "Ta", "Ta", "Ta", "Ta", "Ta", "Ta", "Ta", "Ta", "Ta", "Ta", "Ta", "Ta", "Ta", "Ta", "Ta", "Ta", "Ta", "Ta", "Ta", "Ta", "Ta", "Ta", "Ta", "Ta", "Ta", "Ta", "Ta", "Ta", "Ta", "Ta", "Ta", "Ta", "Ta", "Ta", "Ta", "Ta", "Ta", "Ta", "Ta", "Ta", "Ta", "Ta", "Ta", "Ta", "Ta", "Ta"], "cell": [[13.2208, 0.0, 0.0], [0.0, 13.2208, 0.0], [0.0, 0.0, 13.2208]], "positions": [[0.000457, 0.001355, 0.004553], [1.650557, 1.651455, 1.654652], [0.000457, 0.001355, 3.324974], [1.651047, 1.651945, 4.944623], [0.000457, 0.001355, 6.614953], [1.651047, 1.651945, 8.285282], [0.000457, 0.001355, 9.904931], [1.650557, 1.651455, 11.575253], [0.000457, 3.321777, 0.004553], [1.651047, 4.941426, 1.655143], [0.000457, 3.302165, 3.305362], [1.652703, 4.961844, 4.965041], [0.000457, 3.29973, 6.614953], [1.652703, 4.961844, 8.264864], [0.000457, 3.302165, 9.924544], [1.651047, 4.941426, 11.574763], [0.000457, 6.611755, 0.004553], [1.651047, 8.282085, 1.655143], [0.000457, 6.611755, 3.302927], [1.652703, 8.261667, 4.965041], [0.000457, 6.611755, 6.614953], [1.652703, 8.261667, 8.264864], [0.000457, 6.611755, 9.926978], [1.651047, 8.282085, 11.574763], [0.000457, 9.901734, 0.004553], [1.650557, 11.572056, 1.654652], [0.000457, 9.921346, 3.305362], [1.651047, 11.571566, 4.944623], [0.000457, 9.923781, 6.614953], [1.651047, 11.571566, 8.285282], [0.000457, 9.921346, 9.924544], [1.650557, 11.572056, 11.575253], [3.320879, 0.001355, 0.004553], [4.940528, 1.651945, 1.655143], [3.301267, 0.001355, 3.305362], [4.960946, 1.653601, 4.965041], [3.298832, 0.001355, 6.614953], [4.960946, 1.653601, 8.264864], [3.301267, 0.001355, 9.924544], [4.940528, 1.651945, 11.574763], [3.301267, 3.302165, 0.004553], [4.960946, 4.961844, 1.656799], [3.308431, 3.309329, 3.312526], [4.957611, 4.958509, 4.961706], [3.299886, 3.300784, 6.614953], [4.957611, 4.958509, 8.268199], [3.308431, 3.309329, 9.917379], [4.960946, 4.961844, 11.573107], [3.298832, 6.611755, 0.004553], [4.960946, 8.261667, 1.656799], [3.299886, 6.611755, 3.303981], [4.957611, 8.265002, 4.961706], [3.308394, 6.611755, 6.614953], [4.957611, 8.265002, 8.268199], [3.299886, 6.611755, 9.925924], [4.960946, 8.261667, 11.573107], [3.301267, 9.921346, 0.004553], [4.940528, 11.571566, 1.655143], [3.308431, 9.914182, 3.312526], [4.960946, 11.569909, 4.965041], [3.299886, 9.922727, 6.614953], [4.960946, 11.569909, 8.264864], [3.308431, 9.914182, 9.917379], [4.940528, 11.571566, 11.574763], [6.610857, 0.001355, 0.004553], [8.281187, 1.651945, 1.655143], [6.610857, 0.001355, 3.302927], [8.260769, 1.653601, 4.965041], [6.610857, 0.001355, 6.614953], [8.260769, 1.653601, 8.264864], [6.610857, 0.001355, 9.926978], [8.281187, 1.651945, 11.574763], [6.610857, 3.29973, 0.004553], [8.260769, 4.961844, 1.656799], [6.610857, 3.300784, 3.303981], [8.264104, 4.958509, 4.961706], [6.610857, 3.309292, 6.614953], [8.264104, 4.958509, 8.268199], [6.610857, 3.300784, 9.925924], [8.260769, 4.961844, 11.573107], [6.610857, 6.611755, 0.004553], [8.260769, 8.261667, 1.656799], [6.610857, 6.611755, 3.31249], [8.264104, 8.265002, 4.961706], [6.610857, 6.611755, 6.614953], [8.264104, 8.265002, 8.268199], [6.610857, 6.611755, 9.917416], [8.260769, 8.261667, 11.573107], [6.610857, 9.923781, 0.004553], [8.281187, 11.571566, 1.655143], [6.610857, 9.922727, 3.303981], [8.260769, 11.569909, 4.965041], [6.610857, 9.914219, 6.614953], [8.260769, 11.569909, 8.264864], [6.610857, 9.922727, 9.925924], [8.281187, 11.571566, 11.574763], [9.900836, 0.001355, 0.004553], [11.571158, 1.651455, 1.654652], [9.920448, 0.001355, 3.305362], [11.570667, 1.651945, 4.944623], [9.922883, 0.001355, 6.614953], [11.570667, 1.651945, 8.285282], [9.920448, 0.001355, 9.924544], [11.571158, 1.651455, 11.575253], [9.920448, 3.302165, 0.004553], [11.570667, 4.941426, 1.655143], [9.913284, 3.309329, 3.312526], [11.569011, 4.961844, 4.965041], [9.921829, 3.300784, 6.614953], [11.569011, 4.961844, 8.264864], [9.913284, 3.309329, 9.917379], [11.570667, 4.941426, 11.574763], [9.922883, 6.611755, 0.004553], [11.570667, 8.282085, 1.655143], [9.921829, 6.611755, 3.303981], [11.569011, 8.261667, 4.965041], [9.91332, 6.611755, 6.614953], [11.569011, 8.261667, 8.264864], [9.921829, 6.611755, 9.925924], [11.570667, 8.282085, 11.574763], [9.920448, 9.921346, 0.004553], [11.571158, 11.572056, 1.654652], [9.913284, 9.914182, 3.312526], [11.570667, 11.571566, 4.944623], [9.921829, 9.922727, 6.614953], [11.570667, 11.571566, 8.285282], [9.913284, 9.914182, 9.917379], [11.571158, 11.572056, 11.575253]]}, "relaxed_by_dft_angstrom": {"symbols": ["Zn", "Ta", "Ta", "Ta", "Ta", "Ta", "Ta", "Ta", "Ta", "Ta", "Ta", "Ta", "Ta", "Ta", "Ta", "Ta", "Ta", "Ta", "Ta", "Ta", "Ta", "Ta", "Ta", "Ta", "Ta", "Ta", "Ta", "Ta", "Ta", "Ta", "Ta", "Ta", "Ta", "Ta", "Ta", "Ta", "Ta", "Ta", "Ta", "Ta", "Ta", "Ta", "Ta", "Ta", "Ta", "Ta", "Ta", "Ta", "Ta", "Ta", "Ta", "Ta", "Ta", "Ta", "Ta", "Ta", "Ta", "Ta", "Ta", "Ta", "Ta", "Ta", "Ta", "Ta", "Ta", "Ta", "Ta", "Ta", "Ta", "Ta", "Ta", "Ta", "Ta", "Ta", "Ta", "Ta", "Ta", "Ta", "Ta", "Ta", "Ta", "Ta", "Ta", "Ta", "Ta", "Ta", "Ta", "Ta", "Ta", "Ta", "Ta", "Ta", "Ta", "Ta", "Ta", "Ta", "Ta", "Ta", "Ta", "Ta", "Ta", "Ta", "Ta", "Ta", "Ta", "Ta", "Ta", "Ta", "Ta", "Ta", "Ta", "Ta", "Ta", "Ta", "Ta", "Ta", "Ta", "Ta", "Ta", "Ta", "Ta", "Ta", "Ta", "Ta", "Ta", "Ta", "Ta", "Ta"], "cell": [[13.2208, 0.0, 0.0], [0.0, 13.2208, 0.0], [0.0, 0.0, 13.2208]], "positions": [[0.000457, 0.001355, 0.004553], [1.655734, 1.656632, 1.659829], [0.000457, 0.001355, 3.323376], [1.650869, 1.651767, 4.94914], [0.000457, 0.001355, 6.614953], [1.650869, 1.651767, 8.280765], [0.000457, 0.001355, 9.906529], [1.655734, 1.656632, 11.570076], [0.000457, 3.320179, 0.004553], [1.650869, 4.945943, 1.654965], [0.000457, 3.299914, 3.303112], [1.650797, 4.958439, 4.961636], [0.000457, 3.302673, 6.614953], [1.650797, 4.958439, 8.268269], [0.000457, 3.299914, 9.926794], [1.650869, 4.945943, 11.574941], [0.000457, 6.611755, 0.004553], [1.650869, 8.277568, 1.654965], [0.000457, 6.611755, 3.30587], [1.650797, 8.265072, 4.961636], [0.000457, 6.611755, 6.614953], [1.650797, 8.265072, 8.268269], [0.000457, 6.611755, 9.924036], [1.650869, 8.277568, 11.574941], [0.000457, 9.903332, 0.004553], [1.655734, 11.566879, 1.659829], [0.000457, 9.923596, 3.303112], [1.650869, 11.571743, 4.94914], [0.000457, 9.920838, 6.614953], [1.650869, 11.571743, 8.280765], [0.000457, 9.923596, 9.926794], [1.655734, 11.566879, 11.570076], [3.319281, 0.001355, 0.004553], [4.945045, 1.651767, 1.654965], [3.299016, 0.001355, 3.303112], [4.957541, 1.651695, 4.961636], [3.301774, 0.001355, 6.614953], [4.957541, 1.651695, 8.268269], [3.299016, 0.001355, 9.926794], [4.945045, 1.651767, 11.574941], [3.299016, 3.299914, 0.004553], [4.957541, 4.958439, 1.654892], [3.306083, 3.306981, 3.310178], [4.958193, 4.959091, 4.962289], [3.297742, 3.29864, 6.614953], [4.958193, 4.959091, 8.267617], [3.306083, 3.306981, 9.919727], [4.957541, 4.958439, 11.575013], [3.301774, 6.611755, 0.004553], [4.957541, 8.265072, 1.654892], [3.297742, 6.611755, 3.301837], [4.958193, 8.26442, 4.962289], [3.30934, 6.611755, 6.614953], [4.958193, 8.26442, 8.267617], [3.297742, 6.611755, 9.928068], [4.957541, 8.265072, 11.575013], [3.299016, 9.923596, 0.004553], [4.945045, 11.571743, 1.654965], [3.306083, 9.91653, 3.310178], [4.957541, 11.571816, 4.961636], [3.297742, 9.924871, 6.614953], [4.957541, 11.571816, 8.268269], [3.306083, 9.91653, 9.919727], [4.945045, 11.571743, 11.574941], [6.610857, 0.001355, 0.004553], [8.27667, 1.651767, 1.654965], [6.610857, 0.001355, 3.30587], [8.264174, 1.651695, 4.961636], [6.610857, 0.001355, 6.614953], [8.264174, 1.651695, 8.268269], [6.610857, 0.001355, 9.924036], [8.27667, 1.651767, 11.574941], [6.610857, 3.302673, 0.004553], [8.264174, 4.958439, 1.654892], [6.610857, 3.29864, 3.301837], [8.263521, 4.959091, 4.962289], [6.610857, 3.310238, 6.614953], [8.263521, 4.959091, 8.267617], [6.610857, 3.29864, 9.928068], [8.264174, 4.958439, 11.575013], [6.610857, 6.611755, 0.004553], [8.264174, 8.265072, 1.654892], [6.610857, 6.611755, 3.313435], [8.263521, 8.26442, 4.962289], [6.610857, 6.611755, 6.614953], [8.263521, 8.26442, 8.267617], [6.610857, 6.611755, 9.91647], [8.264174, 8.265072, 11.575013], [6.610857, 9.920838, 0.004553], [8.27667, 11.571743, 1.654965], [6.610857, 9.924871, 3.301837], [8.264174, 11.571816, 4.961636], [6.610857, 9.913273, 6.614953], [8.264174, 11.571816, 8.268269], [6.610857, 9.924871, 9.928068], [8.27667, 11.571743, 11.574941], [9.902434, 0.001355, 0.004553], [11.565981, 1.656632, 1.659829], [9.922698, 0.001355, 3.303112], [11.570845, 1.651767, 4.94914], [9.91994, 0.001355, 6.614953], [11.570845, 1.651767, 8.280765], [9.922698, 0.001355, 9.926794], [11.565981, 1.656632, 11.570076], [9.922698, 3.299914, 0.004553], [11.570845, 4.945943, 1.654965], [9.915632, 3.306981, 3.310178], [11.570918, 4.958439, 4.961636], [9.923973, 3.29864, 6.614953], [11.570918, 4.958439, 8.268269], [9.915632, 3.306981, 9.919727], [11.570845, 4.945943, 11.574941], [9.91994, 6.611755, 0.004553], [11.570845, 8.277568, 1.654965], [9.923973, 6.611755, 3.301837], [11.570918, 8.265072, 4.961636], [9.912375, 6.611755, 6.614953], [11.570918, 8.265072, 8.268269], [9.923973, 6.611755, 9.928068], [11.570845, 8.277568, 11.574941], [9.922698, 9.923596, 0.004553], [11.565981, 11.566879, 1.659829], [9.915632, 9.91653, 3.310178], [11.570845, 11.571743, 4.94914], [9.923973, 9.924871, 6.614953], [11.570845, 11.571743, 8.280765], [9.915632, 9.91653, 9.919727], [11.565981, 11.566879, 11.570076]]}}, {"cell": "clean Σ11(332) tilt boundary", "k_mesh": [4, 6, 1], "energy_eV": -795537.3763485311, "stress_GPa": [[-1.1712, 0.0, -0.0], [0.0, -0.2354, -0.0], [-0.0, -0.0, 0.5971]], "total_site_moment_bohr_magnetons": 0.0, "start_made_by": "relaxation in the learned potential PET-OMat", "start_angstrom": {"symbols": ["Ta", "Ta", "Ta", "Ta", "Ta", "Ta", "Ta", "Ta", "Ta", "Ta", "Ta", "Ta", "Ta", "Ta", "Ta", "Ta", "Ta", "Ta", "Ta", "Ta", "Ta", "Ta", "Ta", "Ta", "Ta", "Ta", "Ta", "Ta", "Ta", "Ta", "Ta", "Ta", "Ta", "Ta", "Ta", "Ta", "Ta", "Ta", "Ta", "Ta", "Ta", "Ta", "Ta", "Ta", "Ta", "Ta", "Ta", "Ta", "Ta", "Ta", "Ta", "Ta", "Ta", "Ta", "Ta", "Ta", "Ta", "Ta", "Ta", "Ta", "Ta", "Ta", "Ta", "Ta", "Ta", "Ta", "Ta", "Ta", "Ta", "Ta", "Ta", "Ta", "Ta", "Ta", "Ta", "Ta", "Ta", "Ta", "Ta", "Ta"], "cell": [[9.348517, -0.0, 0.0], [0.0, 5.481054, 0.0], [0.0, 0.0, 28.438871]], "positions": [[5.85317, 3.288017, 21.998238], [8.190299, 1.697845, 22.157247], [5.85317, 0.303761, 23.309575], [8.190299, 4.204985, 23.75922], [5.85317, 2.772866, 24.645534], [8.190299, 1.244891, 25.220324], [5.85317, 5.255271, 26.006333], [8.190299, 3.755041, 26.669525], [5.85317, 2.259734, 27.398179], [8.190299, 0.774273, 28.089296], [1.178911, 4.753083, 0.368578], [3.51604, 3.267622, 1.059695], [1.178911, 1.772315, 1.788349], [3.51604, 0.272085, 2.45154], [1.178911, 4.282465, 3.23755], [3.51604, 2.75449, 3.81234], [1.178911, 1.322371, 4.698653], [3.51604, 5.223596, 5.148298], [1.178911, 3.829511, 6.300626], [3.51604, 2.239339, 6.459635], [5.85317, 0.54749, 20.679071], [3.51604, 4.438372, 20.520062], [5.85317, 3.044288, 19.367734], [3.51604, 1.464458, 18.918089], [5.85317, 0.032339, 18.031776], [3.51604, 3.985418, 17.456985], [5.85317, 2.514744, 16.670976], [3.51604, 1.014514, 16.007784], [5.85317, 5.000261, 15.27913], [3.51604, 3.5148, 14.588013], [5.85317, 2.012556, 13.86986], [3.51604, 0.527095, 13.178743], [5.85317, 4.512842, 12.450089], [3.51604, 3.012612, 11.786898], [5.85317, 1.541938, 11.000888], [3.51604, 5.495017, 10.426098], [5.85317, 4.062898, 9.539785], [3.51604, 2.483068, 9.09014], [5.85317, 1.088984, 7.937812], [3.51604, 4.979866, 7.778803], [1.178911, 3.288017, 21.998238], [3.51604, 1.697845, 22.157247], [1.178911, 0.303761, 23.309575], [3.51604, 4.204985, 23.75922], [1.178911, 2.772866, 24.645534], [3.51604, 1.244891, 25.220324], [1.178911, 5.255271, 26.006333], [3.51604, 3.755041, 26.669525], [1.178911, 2.259734, 27.398179], [3.51604, 0.774273, 28.089296], [5.85317, 4.753083, 0.368578], [8.190299, 3.267622, 1.059695], [5.85317, 1.772315, 1.788349], [8.190299, 0.272085, 2.45154], [5.85317, 4.282465, 3.23755], [8.190299, 2.75449, 3.81234], [5.85317, 1.322371, 4.698653], [8.190299, 5.223596, 5.148298], [5.85317, 3.829511, 6.300626], [8.190299, 2.239339, 6.459635], [1.178911, 0.54749, 20.679071], [8.190299, 4.438372, 20.520062], [1.178911, 3.044288, 19.367734], [8.190299, 1.464458, 18.918089], [1.178911, 0.032339, 18.031776], [8.190299, 3.985418, 17.456985], [1.178911, 2.514744, 16.670976], [8.190299, 1.014514, 16.007784], [1.178911, 5.000261, 15.27913], [8.190299, 3.5148, 14.588013], [1.178911, 2.012556, 13.86986], [8.190299, 0.527095, 13.178743], [1.178911, 4.512842, 12.450089], [8.190299, 3.012612, 11.786898], [1.178911, 1.541938, 11.000888], [8.190299, 5.495017, 10.426098], [1.178911, 4.062898, 9.539785], [8.190299, 2.483068, 9.09014], [1.178911, 1.088984, 7.937812], [8.190299, 4.979866, 7.778803]]}, "relaxed_by_dft_angstrom": {"symbols": ["Ta", "Ta", "Ta", "Ta", "Ta", "Ta", "Ta", "Ta", "Ta", "Ta", "Ta", "Ta", "Ta", "Ta", "Ta", "Ta", "Ta", "Ta", "Ta", "Ta", "Ta", "Ta", "Ta", "Ta", "Ta", "Ta", "Ta", "Ta", "Ta", "Ta", "Ta", "Ta", "Ta", "Ta", "Ta", "Ta", "Ta", "Ta", "Ta", "Ta", "Ta", "Ta", "Ta", "Ta", "Ta", "Ta", "Ta", "Ta", "Ta", "Ta", "Ta", "Ta", "Ta", "Ta", "Ta", "Ta", "Ta", "Ta", "Ta", "Ta", "Ta", "Ta", "Ta", "Ta", "Ta", "Ta", "Ta", "Ta", "Ta", "Ta", "Ta", "Ta", "Ta", "Ta", "Ta", "Ta", "Ta", "Ta", "Ta", "Ta"], "cell": [[9.348517, 0.0, 0.0], [0.0, 5.481054, 0.0], [0.0, 0.0, 28.438871]], "positions": [[5.85317, 3.276907, 22.007312], [8.190299, 1.690925, 22.125969], [5.85317, 0.286751, 23.280063], [8.190299, 4.209502, 23.778379], [5.85317, 2.76092, 24.634595], [8.190299, 1.24872, 25.24678], [5.85317, 5.25203, 25.992654], [8.190299, 3.761861, 26.69059], [5.85317, 2.259478, 27.392755], [8.190299, 0.776285, 28.102519], [1.178911, 4.751072, 0.355355], [3.51604, 3.267878, 1.065118], [1.178911, 1.765496, 1.767283], [3.51604, 0.275326, 2.46522], [1.178911, 4.278636, 3.211094], [3.51604, 2.766436, 3.823278], [1.178911, 1.317854, 4.679494], [3.51604, 5.240605, 5.17781], [1.178911, 3.836431, 6.331905], [3.51604, 2.250449, 6.450561], [5.85317, 0.53638, 20.669997], [3.51604, 4.431452, 20.55134], [5.85317, 3.027278, 19.397246], [3.51604, 1.468975, 18.89893], [5.85317, 0.020393, 18.042714], [3.51604, 3.989247, 17.430529], [5.85317, 2.511503, 16.684655], [3.51604, 1.021334, 15.986719], [5.85317, 5.000005, 15.284554], [3.51604, 3.516812, 14.57479], [5.85317, 2.010545, 13.883083], [3.51604, 0.527351, 13.17332], [5.85317, 4.506023, 12.471155], [3.51604, 3.015853, 11.773218], [5.85317, 1.538109, 11.027344], [3.51604, 5.506963, 10.41516], [5.85317, 4.058381, 9.558944], [3.51604, 2.500078, 9.060628], [5.85317, 1.095904, 7.906533], [3.51604, 4.990976, 7.787877], [1.178911, 3.276907, 22.007312], [3.51604, 1.690925, 22.125969], [1.178911, 0.286751, 23.280063], [3.51604, 4.209502, 23.778379], [1.178911, 2.76092, 24.634595], [3.51604, 1.24872, 25.24678], [1.178911, 5.25203, 25.992654], [3.51604, 3.761861, 26.69059], [1.178911, 2.259478, 27.392755], [3.51604, 0.776285, 28.102519], [5.85317, 4.751072, 0.355355], [8.190299, 3.267878, 1.065118], [5.85317, 1.765496, 1.767283], [8.190299, 0.275326, 2.46522], [5.85317, 4.278636, 3.211094], [8.190299, 2.766436, 3.823278], [5.85317, 1.317854, 4.679494], [8.190299, 5.240605, 5.17781], [5.85317, 3.836431, 6.331905], [8.190299, 2.250449, 6.450561], [1.178911, 0.53638, 20.669997], [8.190299, 4.431452, 20.55134], [1.178911, 3.027278, 19.397246], [8.190299, 1.468975, 18.89893], [1.178911, 0.020393, 18.042714], [8.190299, 3.989247, 17.430529], [1.178911, 2.511503, 16.684655], [8.190299, 1.021334, 15.986719], [1.178911, 5.000005, 15.284554], [8.190299, 3.516812, 14.57479], [1.178911, 2.010545, 13.883083], [8.190299, 0.527351, 13.17332], [1.178911, 4.506023, 12.471155], [8.190299, 3.015853, 11.773218], [1.178911, 1.538109, 11.027344], [8.190299, 5.506963, 10.41516], [1.178911, 4.058381, 9.558944], [8.190299, 2.500078, 9.060628], [1.178911, 1.095904, 7.906533], [8.190299, 4.990976, 7.787877]]}}, {"cell": "Σ11(332) tilt boundary with one Zn", "site": "in place of one Ta, 0.1 Å from site 1, with like sites only 3.05 Å apart, 12 neighbours at 2.63–3.25 Å and the next at 4.38", "energy_from_the_grain_eV": -0.935, "k_mesh": [4, 6, 1], "energy_eV": -788919.3007563301, "stress_GPa": [[-0.3735, -0.0, -0.0], [-0.0, 0.5101, -0.2439], [-0.0, -0.2439, 1.3867]], "total_site_moment_bohr_magnetons": 0.0, "start_made_by": "relaxation in the learned potential PET-OMat", "start_angstrom": {"symbols": ["Ta", "Ta", "Ta", "Ta", "Ta", "Ta", "Ta", "Ta", "Ta", "Ta", "Ta", "Ta", "Ta", "Ta", "Ta", "Ta", "Ta", "Ta", "Ta", "Ta", "Ta", "Ta", "Ta", "Ta", "Ta", "Ta", "Ta", "Ta", "Ta", "Ta", "Ta", "Ta", "Ta", "Ta", "Ta", "Ta", "Ta", "Ta", "Ta", "Ta", "Ta", "Ta", "Ta", "Ta", "Ta", "Ta", "Ta", "Ta", "Ta", "Ta", "Ta", "Ta", "Ta", "Ta", "Ta", "Ta", "Ta", "Ta", "Ta", "Zn", "Ta", "Ta", "Ta", "Ta", "Ta", "Ta", "Ta", "Ta", "Ta", "Ta", "Ta", "Ta", "Ta", "Ta", "Ta", "Ta", "Ta", "Ta", "Ta", "Ta"], "cell": [[9.348517, 0.0, 0.0], [0.0, 5.481054, 0.0], [0.0, 0.0, 28.438871]], "positions": [[5.855985, 3.224454, 21.984454], [8.193998, 1.634594, 22.203784], [5.855859, 0.213557, 23.260066], [8.193998, 4.148941, 23.808842], [5.855744, 2.687534, 24.629059], [8.193998, 1.186719, 25.273047], [5.856787, 5.179324, 25.996707], [8.193998, 3.694315, 26.711096], [5.854413, 2.185296, 27.40965], [8.193998, 0.703631, 28.11585], [1.186091, 4.680798, 0.376624], [3.51974, 3.18597, 1.085592], [1.171981, 1.698583, 1.811681], [3.51974, 0.192187, 2.473882], [1.163734, 4.201396, 3.265428], [3.51974, 2.677151, 3.826873], [1.158307, 1.234437, 4.768518], [3.51974, 5.178241, 5.165515], [1.140992, 3.805709, 6.425281], [3.51974, 2.28213, 6.424695], [5.856905, 0.581901, 20.643451], [3.51974, 4.474122, 20.623878], [5.857344, 3.107518, 19.370503], [3.51974, 1.537517, 18.923357], [5.857127, 0.098634, 18.020732], [3.51974, 4.054004, 17.43593], [5.856534, 2.585881, 16.666901], [3.51974, 1.090818, 15.98159], [5.858037, 5.074863, 15.271672], [3.51974, 3.591296, 14.562388], [5.85622, 2.085014, 13.86965], [3.51974, 0.603567, 13.154315], [5.856819, 4.584054, 12.461431], [3.51974, 3.096182, 11.747513], [5.872014, 1.617838, 11.01572], [3.51974, 5.593744, 10.384667], [5.877896, 4.124841, 9.550734], [3.51974, 2.587903, 9.018338], [5.880425, 1.171466, 7.953907], [3.51974, 5.08568, 7.752705], [1.183495, 3.224454, 21.984454], [3.51974, 1.632387, 22.209023], [1.183621, 0.213557, 23.260066], [3.51974, 4.148541, 23.811053], [1.183736, 2.687534, 24.629059], [3.51974, 1.185979, 25.278407], [1.182693, 5.179324, 25.996707], [3.51974, 3.694741, 26.713827], [1.185067, 2.185296, 27.40965], [3.51974, 0.700922, 28.127056], [5.853389, 4.680798, 0.376624], [8.193998, 3.187257, 1.061241], [5.867498, 1.698583, 1.811681], [8.193998, 0.18856, 2.47447], [5.875746, 4.201396, 3.265428], [8.193998, 2.655066, 3.802947], [5.881172, 1.234437, 4.768518], [8.193998, 5.120613, 5.134661], [5.898487, 3.805709, 6.425281], [8.193998, 2.148969, 6.398558], [1.182575, 0.581901, 20.643451], [8.193998, 4.47276, 20.617956], [1.182136, 3.107518, 19.370503], [8.193998, 1.536477, 18.920764], [1.182353, 0.098634, 18.020732], [8.193998, 4.053914, 17.43335], [1.182946, 2.585881, 16.666901], [8.193998, 1.092378, 15.981942], [1.181443, 5.074863, 15.271672], [8.193998, 3.59231, 14.557917], [1.183259, 2.085014, 13.86965], [8.193998, 0.60924, 13.154243], [1.182661, 4.584054, 12.461431], [8.193998, 3.100828, 11.753203], [1.167466, 1.617838, 11.01572], [8.193998, 5.598564, 10.356843], [1.161584, 4.124841, 9.550734], [8.193998, 2.582209, 8.998862], [1.159055, 1.171466, 7.953907], [8.193998, 5.051693, 7.742245]]}, "relaxed_by_dft_angstrom": {"symbols": ["Ta", "Ta", "Ta", "Ta", "Ta", "Ta", "Ta", "Ta", "Ta", "Ta", "Ta", "Ta", "Ta", "Ta", "Ta", "Ta", "Ta", "Ta", "Ta", "Ta", "Ta", "Ta", "Ta", "Ta", "Ta", "Ta", "Ta", "Ta", "Ta", "Ta", "Ta", "Ta", "Ta", "Ta", "Ta", "Ta", "Ta", "Ta", "Ta", "Ta", "Ta", "Ta", "Ta", "Ta", "Ta", "Ta", "Ta", "Ta", "Ta", "Ta", "Ta", "Ta", "Ta", "Ta", "Ta", "Ta", "Ta", "Ta", "Ta", "Zn", "Ta", "Ta", "Ta", "Ta", "Ta", "Ta", "Ta", "Ta", "Ta", "Ta", "Ta", "Ta", "Ta", "Ta", "Ta", "Ta", "Ta", "Ta", "Ta", "Ta"], "cell": [[9.348517, 0.0, 0.0], [0.0, 5.481054, 0.0], [0.0, 0.0, 28.438871]], "positions": [[5.856239, 3.250604, 21.996361], [8.193998, 1.66357, 22.174845], [5.855375, 0.24161, 23.27624], [8.193998, 4.16297, 23.808123], [5.854525, 2.710494, 24.6384], [8.193998, 1.200494, 25.263314], [5.85697, 5.19529, 26.003377], [8.193998, 3.707947, 26.705645], [5.855145, 2.19782, 27.415417], [8.193998, 0.709685, 28.114139], [1.183761, 4.683348, 0.379822], [3.51974, 3.193198, 1.096984], [1.176505, 1.701705, 1.81905], [3.51974, 0.190437, 2.477609], [1.164769, 4.199099, 3.268356], [3.51974, 2.676325, 3.832818], [1.154036, 1.240631, 4.786021], [3.51974, 5.202429, 5.149926], [1.105626, 3.808955, 6.384925], [3.51974, 2.361598, 6.444806], [5.8565, 0.557558, 20.660647], [3.51974, 4.451083, 20.585328], [5.858052, 3.069691, 19.379381], [3.51974, 1.507398, 18.909807], [5.855859, 0.069614, 18.030357], [3.51974, 4.037148, 17.426898], [5.856091, 2.567943, 16.671687], [3.51974, 1.081652, 15.977319], [5.858691, 5.065162, 15.272671], [3.51974, 3.585401, 14.559112], [5.859654, 2.083679, 13.861235], [3.51974, 0.600506, 13.150247], [5.859762, 4.579316, 12.44969], [3.51974, 3.08676, 11.754578], [5.866236, 1.607605, 11.000836], [3.51974, 5.568065, 10.385875], [5.874966, 4.114834, 9.546137], [3.51974, 2.576478, 9.047734], [5.891253, 1.171217, 7.980666], [3.51974, 5.124441, 7.743713], [1.183241, 3.250604, 21.996361], [3.51974, 1.662075, 22.178951], [1.184105, 0.24161, 23.27624], [3.51974, 4.166979, 23.808469], [1.184955, 2.710494, 24.6384], [3.51974, 1.201902, 25.276715], [1.18251, 5.19529, 26.003377], [3.51974, 3.706587, 26.7164], [1.184335, 2.19782, 27.415417], [3.51974, 0.712406, 28.131399], [5.855719, 4.683348, 0.379822], [8.193998, 3.195541, 1.067385], [5.862975, 1.701705, 1.81905], [8.193998, 0.197113, 2.471673], [5.874711, 4.199099, 3.268356], [8.193998, 2.654135, 3.817368], [5.885444, 1.240631, 4.786021], [8.193998, 5.121723, 5.110946], [5.933854, 3.808955, 6.384925], [8.193998, 2.136401, 6.406115], [1.182979, 0.557558, 20.660647], [8.193998, 4.450235, 20.589492], [1.181428, 3.069691, 19.379381], [8.193998, 1.5038, 18.910905], [1.183621, 0.069614, 18.030357], [8.193998, 4.032862, 17.428019], [1.183389, 2.567943, 16.671687], [8.193998, 1.081499, 15.985086], [1.180789, 5.065162, 15.272671], [8.193998, 3.591335, 14.563936], [1.179826, 2.083679, 13.861235], [8.193998, 0.60156, 13.148211], [1.179718, 4.579316, 12.44969], [8.193998, 3.093208, 11.756601], [1.173244, 1.607605, 11.000836], [8.193998, 5.589717, 10.355213], [1.164514, 4.114834, 9.546137], [8.193998, 2.568472, 9.00063], [1.148226, 1.171217, 7.980666], [8.193998, 5.050831, 7.731871]]}}, {"cell": "clean Σ5(310) tilt boundary", "k_mesh": [3, 3, 2], "energy_eV": -1073966.1591123475, "stress_GPa": [[4.445, -0.6152, -0.0], [-0.6152, 2.4712, -0.0], [-0.0, -0.0, -0.3537]], "total_site_moment_bohr_magnetons": 0.0, "start_made_by": "relaxation in the learned potential PET-OMat", "start_angstrom": {"symbols": ["Ta", "Ta", "Ta", "Ta", "Ta", "Ta", "Ta", "Ta", "Ta", "Ta", "Ta", "Ta", "Ta", "Ta", "Ta", "Ta", "Ta", "Ta", "Ta", "Ta", "Ta", "Ta", "Ta", "Ta", "Ta", "Ta", "Ta", "Ta", "Ta", "Ta", "Ta", "Ta", "Ta", "Ta", "Ta", "Ta", "Ta", "Ta", "Ta", "Ta", "Ta", "Ta", "Ta", "Ta", "Ta", "Ta", "Ta", "Ta", "Ta", "Ta", "Ta", "Ta", "Ta", "Ta", "Ta", "Ta", "Ta", "Ta", "Ta", "Ta", "Ta", "Ta", "Ta", "Ta", "Ta", "Ta", "Ta", "Ta", "Ta", "Ta", "Ta", "Ta", "Ta", "Ta", "Ta", "Ta", "Ta", "Ta", "Ta", "Ta", "Ta", "Ta", "Ta", "Ta", "Ta", "Ta", "Ta", "Ta", "Ta", "Ta", "Ta", "Ta", "Ta", "Ta", "Ta", "Ta", "Ta", "Ta", "Ta", "Ta", "Ta", "Ta", "Ta", "Ta", "Ta", "Ta", "Ta", "Ta"], "cell": [[9.9156, 0.0, 0.0], [0.0, 10.45196, 0.0], [0.0, 0.0, 19.384134]], "positions": [[1.905677, 3.169323, 15.113275], [3.270764, 1.072866, 16.340495], [3.306898, 4.195458, 17.277204], [1.675744, 2.128927, 18.342843], [9.922451, 0.007897, 19.390489], [3.295758, 3.112848, 1.054], [1.664604, 1.046316, 2.11964], [1.700738, 4.168909, 3.056348], [3.065825, 2.072451, 4.283569], [1.079377, 0.556333, 13.975636], [4.097064, 3.685856, 12.748415], [2.480598, 1.582468, 11.811707], [2.502044, 4.741917, 10.746067], [0.833151, 2.620887, 9.698422], [2.469458, 0.499858, 8.650776], [2.490904, 3.659306, 7.585136], [0.874438, 1.555919, 6.648428], [3.892125, 4.685441, 5.421208], [3.558277, 8.395303, 15.113275], [4.923364, 6.298846, 16.340495], [4.959498, 9.421438, 17.277204], [3.328344, 7.354907, 18.342843], [1.659451, 5.233877, 19.390489], [4.948358, 8.338828, 1.054], [3.317204, 6.272296, 2.11964], [3.353338, 9.394889, 3.056348], [4.718425, 7.298431, 4.283569], [2.731977, 5.782313, 13.975636], [5.749664, 8.911836, 12.748415], [4.133198, 6.808448, 11.811707], [4.154644, 9.967897, 10.746067], [2.485751, 7.846867, 9.698422], [4.122058, 5.725838, 8.650776], [4.143504, 8.885286, 7.585136], [2.527038, 6.781899, 6.648428], [5.544725, 9.911421, 5.421208], [5.210877, 3.169323, 15.113275], [6.575964, 1.072866, 16.340495], [6.612098, 4.195458, 17.277204], [4.980944, 2.128927, 18.342843], [3.312051, 0.007897, 19.390489], [6.600958, 3.112848, 1.054], [4.969804, 1.046316, 2.11964], [5.005938, 4.168909, 3.056348], [6.371025, 2.072451, 4.283569], [4.384577, 0.556333, 13.975636], [7.402264, 3.685856, 12.748415], [5.785798, 1.582468, 11.811707], [5.807244, 4.741917, 10.746067], [4.138351, 2.620887, 9.698422], [5.774658, 0.499858, 8.650776], [5.796104, 3.659306, 7.585136], [4.179638, 1.555919, 6.648428], [7.197325, 4.685441, 5.421208], [6.863477, 8.395303, 15.113275], [8.228564, 6.298846, 16.340495], [8.264698, 9.421438, 17.277204], [6.633544, 7.354907, 18.342843], [4.964651, 5.233877, 19.390489], [8.253558, 8.338828, 1.054], [6.622404, 6.272296, 2.11964], [6.658538, 9.394889, 3.056348], [8.023625, 7.298431, 4.283569], [6.037177, 5.782313, 13.975636], [9.054864, 8.911836, 12.748415], [7.438398, 6.808448, 11.811707], [7.459844, 9.967897, 10.746067], [5.790951, 7.846867, 9.698422], [7.427258, 5.725838, 8.650776], [7.448704, 8.885286, 7.585136], [5.832238, 6.781899, 6.648428], [8.849925, 9.911421, 5.421208], [8.516077, 3.169323, 15.113275], [9.881164, 1.072866, 16.340495], [9.917298, 4.195458, 17.277204], [8.286144, 2.128927, 18.342843], [6.617251, 0.007897, 19.390489], [9.906158, 3.112848, 1.054], [8.275004, 1.046316, 2.11964], [8.311138, 4.168909, 3.056348], [9.676225, 2.072451, 4.283569], [7.689777, 0.556333, 13.975636], [0.791864, 3.685856, 12.748415], [9.090998, 1.582468, 11.811707], [9.112444, 4.741917, 10.746067], [7.443551, 2.620887, 9.698422], [9.079858, 0.499858, 8.650776], [9.101304, 3.659306, 7.585136], [7.484838, 1.555919, 6.648428], [0.586925, 4.685441, 5.421208], [0.253077, 8.395303, 15.113275], [1.618164, 6.298846, 16.340495], [1.654298, 9.421438, 17.277204], [0.023144, 7.354907, 18.342843], [8.269851, 5.233877, 19.390489], [1.643158, 8.338828, 1.054], [9.927604, 6.272296, 2.11964], [0.048138, 9.394889, 3.056348], [1.413225, 7.298431, 4.283569], [9.342377, 5.782313, 13.975636], [2.444464, 8.911836, 12.748415], [0.827998, 6.808448, 11.811707], [0.849444, 9.967897, 10.746067], [9.096151, 7.846867, 9.698422], [0.816858, 5.725838, 8.650776], [0.838304, 8.885286, 7.585136], [9.137438, 6.781899, 6.648428], [2.239525, 9.911421, 5.421208]]}, "relaxed_by_dft_angstrom": {"symbols": ["Ta", "Ta", "Ta", "Ta", "Ta", "Ta", "Ta", "Ta", "Ta", "Ta", "Ta", "Ta", "Ta", "Ta", "Ta", "Ta", "Ta", "Ta", "Ta", "Ta", "Ta", "Ta", "Ta", "Ta", "Ta", "Ta", "Ta", "Ta", "Ta", "Ta", "Ta", "Ta", "Ta", "Ta", "Ta", "Ta", "Ta", "Ta", "Ta", "Ta", "Ta", "Ta", "Ta", "Ta", "Ta", "Ta", "Ta", "Ta", "Ta", "Ta", "Ta", "Ta", "Ta", "Ta", "Ta", "Ta", "Ta", "Ta", "Ta", "Ta", "Ta", "Ta", "Ta", "Ta", "Ta", "Ta", "Ta", "Ta", "Ta", "Ta", "Ta", "Ta", "Ta", "Ta", "Ta", "Ta", "Ta", "Ta", "Ta", "Ta", "Ta", "Ta", "Ta", "Ta", "Ta", "Ta", "Ta", "Ta", "Ta", "Ta", "Ta", "Ta", "Ta", "Ta", "Ta", "Ta", "Ta", "Ta", "Ta", "Ta", "Ta", "Ta", "Ta", "Ta", "Ta", "Ta", "Ta", "Ta"], "cell": [[9.9156, 0.0, 0.0], [0.0, 10.45196, 0.0], [0.0, 0.0, 19.384134]], "positions": [[1.894236, 3.07881, 15.076923], [3.283706, 1.064273, 16.367725], [3.313852, 4.16955, 17.258926], [1.668382, 2.124021, 18.364263], [9.922451, 0.007897, 19.390489], [3.30312, 3.117753, 1.03258], [1.65765, 1.072225, 2.137918], [1.687796, 4.177501, 3.029118], [3.077266, 2.162964, 4.31992], [1.067936, 0.46582, 14.011987], [4.110006, 3.677263, 12.721185], [2.487552, 1.55656, 11.829985], [2.494682, 4.737011, 10.724647], [0.833151, 2.620887, 9.698422], [2.47682, 0.504763, 8.672196], [2.48395, 3.685215, 7.566859], [0.861496, 1.564511, 6.675658], [3.903566, 4.775954, 5.384856], [3.546836, 8.30479, 15.076923], [4.936306, 6.290253, 16.367725], [4.966452, 9.39553, 17.258926], [3.320982, 7.350001, 18.364263], [1.659451, 5.233877, 19.390489], [4.95572, 8.343733, 1.03258], [3.31025, 6.298205, 2.137918], [3.340396, 9.403481, 3.029118], [4.729866, 7.388944, 4.31992], [2.720536, 5.6918, 14.011987], [5.762606, 8.903243, 12.721185], [4.140152, 6.78254, 11.829985], [4.147282, 9.962991, 10.724647], [2.485751, 7.846867, 9.698422], [4.12942, 5.730743, 8.672196], [4.13655, 8.911195, 7.566859], [2.514096, 6.790491, 6.675658], [5.556166, 10.001934, 5.384856], [5.199436, 3.07881, 15.076923], [6.588906, 1.064273, 16.367725], [6.619052, 4.16955, 17.258926], [4.973582, 2.124021, 18.364263], [3.312051, 0.007897, 19.390489], [6.60832, 3.117753, 1.03258], [4.96285, 1.072225, 2.137918], [4.992996, 4.177501, 3.029118], [6.382466, 2.162964, 4.31992], [4.373136, 0.46582, 14.011987], [7.415206, 3.677263, 12.721185], [5.792752, 1.55656, 11.829985], [5.799882, 4.737011, 10.724647], [4.138351, 2.620887, 9.698422], [5.78202, 0.504763, 8.672196], [5.78915, 3.685215, 7.566859], [4.166696, 1.564511, 6.675658], [7.208766, 4.775954, 5.384856], [6.852036, 8.30479, 15.076923], [8.241506, 6.290253, 16.367725], [8.271652, 9.39553, 17.258926], [6.626182, 7.350001, 18.364263], [4.964651, 5.233877, 19.390489], [8.26092, 8.343733, 1.03258], [6.61545, 6.298205, 2.137918], [6.645596, 9.403481, 3.029118], [8.035066, 7.388944, 4.31992], [6.025736, 5.6918, 14.011987], [9.067806, 8.903243, 12.721185], [7.445352, 6.78254, 11.829985], [7.452482, 9.962991, 10.724647], [5.790951, 7.846867, 9.698422], [7.43462, 5.730743, 8.672196], [7.44175, 8.911195, 7.566859], [5.819296, 6.790491, 6.675658], [8.861366, 10.001934, 5.384856], [8.504636, 3.07881, 15.076923], [9.894106, 1.064273, 16.367725], [9.924252, 4.16955, 17.258926], [8.278782, 2.124021, 18.364263], [6.617251, 0.007897, 19.390489], [9.91352, 3.117753, 1.03258], [8.26805, 1.072225, 2.137918], [8.298196, 4.177501, 3.029118], [9.687666, 2.162964, 4.31992], [7.678336, 0.46582, 14.011987], [0.804806, 3.677263, 12.721185], [9.097952, 1.55656, 11.829985], [9.105082, 4.737011, 10.724647], [7.443551, 2.620887, 9.698422], [9.08722, 0.504763, 8.672196], [9.09435, 3.685215, 7.566859], [7.471896, 1.564511, 6.675658], [0.598366, 4.775954, 5.384856], [0.241636, 8.30479, 15.076923], [1.631106, 6.290253, 16.367725], [1.661252, 9.39553, 17.258926], [0.015782, 7.350001, 18.364263], [8.269851, 5.233877, 19.390489], [1.65052, 8.343733, 1.03258], [9.92065, 6.298205, 2.137918], [0.035196, 9.403481, 3.029118], [1.424666, 7.388944, 4.31992], [9.330936, 5.6918, 14.011987], [2.457406, 8.903243, 12.721185], [0.834952, 6.78254, 11.829985], [0.842082, 9.962991, 10.724647], [9.096151, 7.846867, 9.698422], [0.82422, 5.730743, 8.672196], [0.83135, 8.911195, 7.566859], [9.124496, 6.790491, 6.675658], [2.250966, 10.001934, 5.384856]]}}, {"cell": "Σ5(310) tilt boundary with one Zn", "site": "interstitial, with like sites only 2.83 Å apart, 10 neighbours at 2.48–3.37 Å and the next at 3.97", "energy_from_the_grain_eV": -0.711, "k_mesh": [3, 3, 2], "energy_eV": -1077292.165816298, "stress_GPa": [[1.7158, -0.3149, 0.5478], [-0.3149, 1.1006, 0.0363], [0.5478, 0.0363, -1.2341]], "total_site_moment_bohr_magnetons": 0.0, "start_made_by": "relaxation in the learned potential PET-OMat", "start_angstrom": {"symbols": ["Ta", "Ta", "Ta", "Ta", "Ta", "Ta", "Ta", "Ta", "Ta", "Ta", "Ta", "Ta", "Ta", "Ta", "Ta", "Ta", "Ta", "Ta", "Ta", "Ta", "Ta", "Ta", "Ta", "Ta", "Ta", "Ta", "Ta", "Ta", "Ta", "Ta", "Ta", "Ta", "Ta", "Ta", "Ta", "Ta", "Ta", "Ta", "Ta", "Ta", "Ta", "Ta", "Ta", "Ta", "Ta", "Ta", "Ta", "Ta", "Ta", "Ta", "Ta", "Ta", "Ta", "Ta", "Ta", "Ta", "Ta", "Ta", "Ta", "Ta", "Ta", "Ta", "Ta", "Ta", "Ta", "Ta", "Ta", "Ta", "Ta", "Ta", "Ta", "Ta", "Ta", "Ta", "Ta", "Ta", "Ta", "Ta", "Ta", "Ta", "Ta", "Ta", "Ta", "Ta", "Ta", "Ta", "Ta", "Ta", "Ta", "Ta", "Ta", "Ta", "Ta", "Ta", "Ta", "Ta", "Ta", "Ta", "Ta", "Ta", "Ta", "Ta", "Ta", "Ta", "Ta", "Ta", "Ta", "Ta", "Zn"], "cell": [[9.9156, 0.0, 0.0], [0.0, 10.45196, 0.0], [0.0, 0.0, 19.384134]], "positions": [[1.961165, 3.045352, 15.06287], [3.336575, 1.073191, 16.386242], [3.371246, 4.18552, 17.246064], [1.741357, 2.150302, 18.33658], [10.011003, -0.016453, 19.304354], [3.417488, 3.155278, 1.023408], [1.762486, 1.070706, 2.042379], [1.762616, 4.22782, 2.989587], [2.912062, 2.173482, 4.41709], [1.054723, 0.458558, 14.014337], [4.071973, 3.681226, 12.734864], [2.426244, 1.571792, 11.867372], [2.421287, 4.747573, 10.760554], [0.734278, 2.638636, 9.740569], [2.341584, 0.465013, 8.796141], [2.370715, 3.722877, 7.614855], [0.732995, 1.568682, 6.742301], [3.684405, 5.02346, 5.275652], [3.572339, 8.293665, 15.076615], [4.980663, 6.301621, 16.383427], [5.019635, 9.397261, 17.248659], [3.377605, 7.364301, 18.368879], [1.741068, 5.248033, 19.360267], [5.025929, 8.371834, 1.0433], [3.401159, 6.318805, 2.148539], [3.375012, 9.476029, 3.021308], [4.641838, 7.593299, 4.395798], [2.719142, 5.682207, 14.024855], [5.718617, 8.910581, 12.751148], [4.092789, 6.794729, 11.849021], [4.096649, 9.953036, 10.769267], [2.427167, 7.84255, 9.726652], [4.06255, 5.767466, 8.69876], [4.110864, 8.934545, 7.556341], [2.412247, 6.85483, 6.745994], [5.44425, 10.316832, 5.330467], [5.206751, 3.098986, 15.074956], [6.619114, 1.081665, 16.360133], [6.664646, 4.17908, 17.257096], [5.039751, 2.143308, 18.361814], [3.400096, 0.020335, 19.382505], [6.714689, 3.136571, 1.013934], [5.049591, 1.120857, 2.192056], [5.112048, 4.171599, 3.02176], [7.173931, 1.934724, 3.937826], [4.326149, 0.488894, 14.014072], [7.367426, 3.685588, 12.746854], [5.745697, 1.561574, 11.86002], [5.739303, 4.749149, 10.732433], [4.043909, 2.631673, 9.759397], [5.729309, 0.518638, 8.727692], [5.674509, 3.747191, 7.692038], [3.856184, 1.464481, 6.930915], [7.248543, 4.791423, 5.393899], [6.889074, 8.288915, 15.064458], [8.277972, 6.293178, 16.379586], [8.3093, 9.398077, 17.229059], [6.677507, 7.360967, 18.369091], [5.035914, 5.255838, 19.405877], [8.311962, 8.338767, 1.019882], [6.659489, 6.320987, 2.164526], [6.704679, 9.399373, 3.072849], [8.145949, 7.377813, 4.296247], [5.988577, 5.712168, 14.00658], [9.019662, 8.894613, 12.741529], [7.386861, 6.798722, 11.833488], [7.388198, 9.962642, 10.746034], [5.730027, 7.865946, 9.701287], [7.368629, 5.765666, 8.688176], [7.347874, 8.947651, 7.532117], [5.780209, 6.765742, 6.655546], [8.873704, 10.022413, 5.410107], [8.507123, 3.086506, 15.077092], [9.933085, 1.076111, 16.348957], [9.988099, 4.177019, 17.224898], [8.341093, 2.14484, 18.318955], [6.647196, 0.000304, 19.336422], [10.029218, 3.160585, 0.960077], [8.453794, 0.992662, 1.897461], [8.447467, 4.224404, 3.007261], [9.997553, 2.07637, 4.160863], [7.662336, 0.473015, 14.013571], [0.753816, 3.690882, 12.771083], [9.044681, 1.571596, 11.855677], [9.041339, 4.744592, 10.762719], [7.36792, 2.626797, 9.741298], [8.994805, 0.50221, 8.709001], [8.988019, 3.709441, 7.609913], [7.363591, 1.615923, 6.690347], [0.60558, 4.70982, 5.389234], [0.245731, 8.301339, 15.076256], [1.671833, 6.304276, 16.366663], [1.717875, 9.395337, 17.230819], [0.07272, 7.359585, 18.345616], [8.334989, 5.252237, 19.358802], [1.720612, 8.346665, 1.016806], [9.982983, 6.314127, 2.091541], [0.107018, 9.384979, 3.03037], [1.503438, 7.349766, 4.289393], [9.261647, 5.724305, 13.997696], [2.421696, 8.893724, 12.749185], [0.789312, 6.785531, 11.853799], [0.767616, 9.95341, 10.769438], [9.015913, 7.85065, 9.706191], [0.741321, 5.726733, 8.716569], [0.730135, 8.922707, 7.616365], [9.077869, 6.789364, 6.693393], [2.185904, 9.97227, 5.4024], [5.292264, 2.768316, 5.263932]]}, "relaxed_by_dft_angstrom": {"symbols": ["Ta", "Ta", "Ta", "Ta", "Ta", "Ta", "Ta", "Ta", "Ta", "Ta", "Ta", "Ta", "Ta", "Ta", "Ta", "Ta", "Ta", "Ta", "Ta", "Ta", "Ta", "Ta", "Ta", "Ta", "Ta", "Ta", "Ta", "Ta", "Ta", "Ta", "Ta", "Ta", "Ta", "Ta", "Ta", "Ta", "Ta", "Ta", "Ta", "Ta", "Ta", "Ta", "Ta", "Ta", "Ta", "Ta", "Ta", "Ta", "Ta", "Ta", "Ta", "Ta", "Ta", "Ta", "Ta", "Ta", "Ta", "Ta", "Ta", "Ta", "Ta", "Ta", "Ta", "Ta", "Ta", "Ta", "Ta", "Ta", "Ta", "Ta", "Ta", "Ta", "Ta", "Ta", "Ta", "Ta", "Ta", "Ta", "Ta", "Ta", "Ta", "Ta", "Ta", "Ta", "Ta", "Ta", "Ta", "Ta", "Ta", "Ta", "Ta", "Ta", "Ta", "Ta", "Ta", "Ta", "Ta", "Ta", "Ta", "Ta", "Ta", "Ta", "Ta", "Ta", "Ta", "Ta", "Ta", "Ta", "Zn"], "cell": [[9.9156, 0.0, 0.0], [0.0, 10.45196, 0.0], [0.0, 0.0, 19.384134]], "positions": [[2.039077, 3.019247, 15.055288], [3.4307, 1.089932, 16.41361], [3.490341, 4.20892, 17.232966], [1.822694, 2.205394, 18.3347], [10.103591, 0.04679, 19.329481], [3.486884, 3.208795, 1.036256], [1.859279, 1.07144, 2.075014], [1.821449, 4.299083, 3.006318], [2.850382, 2.219431, 4.448547], [1.102041, 0.394751, 14.012194], [3.973645, 3.673435, 12.814053], [2.325043, 1.558768, 11.843607], [2.338916, 4.704764, 10.796079], [0.649333, 2.581592, 9.737962], [2.271184, 0.418872, 8.753416], [2.30421, 3.653506, 7.644585], [0.663676, 1.571291, 6.738754], [3.715603, 4.934827, 5.375056], [3.502651, 8.356578, 15.092084], [5.046247, 6.388055, 16.375378], [5.116926, 9.438851, 17.23045], [3.486015, 7.438358, 18.378773], [1.831721, 5.296395, 19.372581], [5.101239, 8.431186, 1.050301], [3.498194, 6.341478, 2.109917], [3.514228, 9.478625, 3.117078], [4.96469, 7.389693, 4.250698], [2.404564, 5.748374, 13.938541], [5.608553, 8.859831, 12.789045], [4.029221, 6.735117, 11.866376], [4.017783, 9.911506, 10.763052], [2.337146, 7.800714, 9.711966], [3.968447, 5.702145, 8.722917], [4.005585, 8.894667, 7.541175], [2.305373, 6.790592, 6.776762], [5.565075, 10.127458, 5.364537], [5.326435, 2.996106, 15.064455], [6.757781, 1.11239, 16.431658], [6.719728, 4.253588, 17.266481], [5.125208, 2.205448, 18.377935], [3.488095, 0.08343, 19.396402], [6.798678, 3.201551, 1.033381], [5.105141, 1.176385, 2.209634], [5.179742, 4.220383, 3.050563], [7.265934, 1.957068, 3.913726], [4.159604, 0.517611, 13.939216], [7.289185, 3.61066, 12.720983], [5.616831, 1.554472, 11.823865], [5.638228, 4.700081, 10.741218], [3.959955, 2.585093, 9.756415], [5.638305, 0.452767, 8.702011], [5.590904, 3.688421, 7.68948], [3.841298, 1.416922, 6.877939], [7.047413, 4.830679, 5.330869], [6.96271, 8.263582, 15.048599], [8.385587, 6.317672, 16.393592], [8.431846, 9.427074, 17.205703], [6.763529, 7.428283, 18.345399], [5.127283, 5.299969, 19.397187], [8.415749, 8.398225, 1.010772], [6.772708, 6.337166, 2.112261], [6.792259, 9.511365, 3.014043], [8.074859, 7.436599, 4.275771], [6.021491, 5.648431, 14.008248], [8.938778, 8.898079, 12.820216], [7.287964, 6.795461, 11.819496], [7.311909, 9.928021, 10.771213], [5.6429, 7.817989, 9.708833], [7.294178, 5.700578, 8.687007], [7.29847, 8.875834, 7.552046], [5.669587, 6.751501, 6.733505], [8.820376, 10.055355, 5.431903], [8.440614, 3.156162, 15.092974], [9.986575, 1.158661, 16.335106], [10.085523, 4.217222, 17.20472], [8.444124, 2.223014, 18.32512], [6.74758, 0.058569, 19.340056], [10.105502, 3.208691, 0.993063], [8.559971, 1.036364, 1.904109], [8.552483, 4.329453, 3.059483], [10.053296, 2.067962, 4.131687], [7.366828, 0.531603, 13.927759], [0.641276, 3.631478, 12.820974], [8.979612, 1.512569, 11.864552], [8.960344, 4.697273, 10.764157], [7.291419, 2.577908, 9.731067], [8.913152, 0.444717, 8.685902], [8.897381, 3.667694, 7.574667], [7.27328, 1.582179, 6.682876], [0.647383, 4.687351, 5.420514], [0.383006, 8.204328, 15.068546], [1.816026, 6.337937, 16.448817], [1.766066, 9.468204, 17.256904], [0.164163, 7.426475, 18.363065], [8.434886, 5.317044, 19.367124], [1.818074, 8.417559, 1.067988], [10.068804, 6.389948, 2.116569], [0.191996, 9.413887, 3.088897], [1.712766, 7.34984, 4.243471], [9.089014, 5.758997, 13.909258], [2.349253, 8.819549, 12.719973], [0.655677, 6.782784, 11.812926], [0.66378, 9.906681, 10.761488], [8.932396, 7.813931, 9.698903], [0.644553, 5.670075, 8.696661], [0.63824, 8.871272, 7.589901], [8.998989, 6.715855, 6.665399], [2.078484, 10.026511, 5.385663], [5.283673, 2.713802, 5.198537]]}}, {"cell": "Σ5(310) tilt boundary with one Zn", "site": "in place of one Ta, 0.3 Å from site 2, 11 neighbours at 2.67–3.39 Å and the next at 3.92", "energy_from_the_grain_eV": -0.567, "k_mesh": [3, 3, 2], "energy_eV": -1067347.7143534976, "stress_GPa": [[4.3262, -0.4281, 0.2896], [-0.4281, 2.3998, 0.246], [0.2896, 0.246, 0.3062]], "total_site_moment_bohr_magnetons": 0.0, "start_made_by": "relaxation in the learned potential PET-OMat", "start_angstrom": {"symbols": ["Ta", "Ta", "Ta", "Ta", "Ta", "Ta", "Ta", "Ta", "Ta", "Ta", "Ta", "Ta", "Ta", "Ta", "Ta", "Ta", "Zn", "Ta", "Ta", "Ta", "Ta", "Ta", "Ta", "Ta", "Ta", "Ta", "Ta", "Ta", "Ta", "Ta", "Ta", "Ta", "Ta", "Ta", "Ta", "Ta", "Ta", "Ta", "Ta", "Ta", "Ta", "Ta", "Ta", "Ta", "Ta", "Ta", "Ta", "Ta", "Ta", "Ta", "Ta", "Ta", "Ta", "Ta", "Ta", "Ta", "Ta", "Ta", "Ta", "Ta", "Ta", "Ta", "Ta", "Ta", "Ta", "Ta", "Ta", "Ta", "Ta", "Ta", "Ta", "Ta", "Ta", "Ta", "Ta", "Ta", "Ta", "Ta", "Ta", "Ta", "Ta", "Ta", "Ta", "Ta", "Ta", "Ta", "Ta", "Ta", "Ta", "Ta", "Ta", "Ta", "Ta", "Ta", "Ta", "Ta", "Ta", "Ta", "Ta", "Ta", "Ta", "Ta", "Ta", "Ta", "Ta", "Ta", "Ta", "Ta"], "cell": [[9.9156, 0.0, 0.0], [0.0, 10.45196, 0.0], [0.0, 0.0, 19.384134]], "positions": [[1.903973, 3.078583, 15.079172], [3.299045, 1.066566, 16.378262], [3.328826, 4.172031, 17.272438], [1.689033, 2.130762, 18.375766], [9.943237, 0.017982, 19.403442], [3.332283, 3.123779, 1.052373], [1.681253, 1.098749, 2.164038], [1.742615, 4.157389, 3.101923], [3.337086, 2.114191, 4.210018], [1.061991, 0.46692, 14.016406], [4.085154, 3.662317, 12.712125], [2.457534, 1.541443, 11.80876], [2.459247, 4.708194, 10.696927], [0.796881, 2.603085, 9.690637], [2.472783, 0.464537, 8.724315], [2.355614, 3.66079, 7.463876], [0.729631, 1.456949, 6.829802], [3.949388, 4.762165, 5.400356], [3.555327, 8.303309, 15.083756], [4.951449, 6.290209, 16.378648], [4.984161, 9.396542, 17.265887], [3.340485, 7.354345, 18.375403], [1.682634, 5.242246, 19.405237], [4.984687, 8.348011, 1.046203], [3.318617, 6.30909, 2.163043], [3.363416, 9.434561, 3.042682], [4.708313, 7.449201, 4.339621], [2.721147, 5.686375, 14.015948], [5.741307, 8.886377, 12.732953], [4.113911, 6.760819, 11.816746], [4.127618, 9.93899, 10.742256], [2.461937, 7.841326, 9.689943], [4.093533, 5.70934, 8.64763], [4.110317, 8.904501, 7.554965], [2.496618, 6.776643, 6.66901], [5.484435, 10.117725, 5.370185], [5.194227, 3.085517, 15.077372], [6.601594, 1.06951, 16.369336], [6.63801, 4.168546, 17.262553], [4.9975, 2.12739, 18.365994], [3.332152, 0.01124, 19.388904], [6.646819, 3.124525, 1.031055], [5.038806, 1.055898, 2.12157], [5.031157, 4.200075, 3.026789], [6.449409, 2.195603, 4.311667], [4.35199, 0.471872, 14.012242], [7.393568, 3.664786, 12.725217], [5.76752, 1.544696, 11.835045], [5.766626, 4.719436, 10.718813], [4.088062, 2.611447, 9.673365], [5.756414, 0.493986, 8.678634], [5.763662, 3.668348, 7.556944], [4.095423, 1.578409, 6.710385], [7.261347, 4.783287, 5.412564], [6.859643, 8.30056, 15.084523], [8.259229, 6.291057, 16.3786], [8.286063, 9.39887, 17.267462], [6.645635, 7.354473, 18.374334], [4.98789, 5.243574, 19.40301], [8.274863, 8.344132, 1.044894], [6.636931, 6.313135, 2.147095], [6.687215, 9.390382, 3.07634], [8.152241, 7.360553, 4.292723], [6.011336, 5.691762, 14.011325], [9.049224, 8.879253, 12.735876], [7.425521, 6.762202, 11.825841], [7.412472, 9.938401, 10.749293], [5.757836, 7.829957, 9.694063], [7.384558, 5.726527, 8.680294], [7.396187, 8.941383, 7.552673], [5.803034, 6.790388, 6.66855], [8.907439, 10.02492, 5.36277], [8.513666, 3.075858, 15.077472], [9.908882, 1.067459, 16.377966], [9.944137, 4.170626, 17.265561], [8.302755, 2.129465, 18.371027], [6.646754, 0.01112, 19.396685], [9.960904, 3.127542, 1.060072], [8.308679, 1.098723, 2.177441], [8.325316, 4.166304, 3.031772], [9.830294, 2.246786, 4.376426], [7.68028, 0.462041, 14.018353], [0.785337, 3.666843, 12.726473], [9.073194, 1.541819, 11.82211], [9.079507, 4.710426, 10.711064], [7.406569, 2.610421, 9.700699], [9.018643, 0.471843, 8.735361], [9.076205, 3.704556, 7.563678], [7.482773, 1.554158, 6.691151], [0.430767, 4.969515, 5.311042], [0.247171, 8.304671, 15.084853], [1.648441, 6.29284, 16.376221], [1.677274, 9.396542, 17.268048], [0.036301, 7.353405, 18.375529], [8.298619, 5.235086, 19.393376], [1.67797, 8.352002, 1.035183], [9.966629, 6.289239, 2.155442], [0.044271, 9.444892, 3.013989], [1.398472, 7.520168, 4.351409], [9.327067, 5.687317, 14.016285], [2.436719, 8.879799, 12.736403], [0.815555, 6.758932, 11.823462], [0.817558, 9.940494, 10.736196], [9.067021, 7.848757, 9.697888], [0.80722, 5.706051, 8.661325], [0.830658, 8.931797, 7.57011], [9.083687, 6.849604, 6.737974], [2.246577, 10.081885, 5.408723]]}, "relaxed_by_dft_angstrom": {"symbols": ["Ta", "Ta", "Ta", "Ta", "Ta", "Ta", "Ta", "Ta", "Ta", "Ta", "Ta", "Ta", "Ta", "Ta", "Ta", "Ta", "Zn", "Ta", "Ta", "Ta", "Ta", "Ta", "Ta", "Ta", "Ta", "Ta", "Ta", "Ta", "Ta", "Ta", "Ta", "Ta", "Ta", "Ta", "Ta", "Ta", "Ta", "Ta", "Ta", "Ta", "Ta", "Ta", "Ta", "Ta", "Ta", "Ta", "Ta", "Ta", "Ta", "Ta", "Ta", "Ta", "Ta", "Ta", "Ta", "Ta", "Ta", "Ta", "Ta", "Ta", "Ta", "Ta", "Ta", "Ta", "Ta", "Ta", "Ta", "Ta", "Ta", "Ta", "Ta", "Ta", "Ta", "Ta", "Ta", "Ta", "Ta", "Ta", "Ta", "Ta", "Ta", "Ta", "Ta", "Ta", "Ta", "Ta", "Ta", "Ta", "Ta", "Ta", "Ta", "Ta", "Ta", "Ta", "Ta", "Ta", "Ta", "Ta", "Ta", "Ta", "Ta", "Ta", "Ta", "Ta", "Ta", "Ta", "Ta", "Ta"], "cell": [[9.9156, 0.0, 0.0], [0.0, 10.45196, 0.0], [0.0, 0.0, 19.384134]], "positions": [[1.963683, 3.062392, 15.086287], [3.349898, 1.095723, 16.423561], [3.32883, 4.228843, 17.296472], [1.725732, 2.175369, 18.406007], [9.983532, 0.06747, 19.414018], [3.357662, 3.169071, 1.085836], [1.744126, 1.134886, 2.173677], [1.823026, 4.224424, 3.18466], [3.439257, 2.101469, 4.178375], [0.949486, 0.526188, 13.959886], [4.058918, 3.601494, 12.679796], [2.39125, 1.525952, 11.773313], [2.414717, 4.657907, 10.680574], [0.750709, 2.555527, 9.661696], [2.431271, 0.409355, 8.69935], [2.285811, 3.612883, 7.345878], [0.668254, 1.398871, 6.862078], [4.027336, 4.703722, 5.408409], [3.631892, 8.261537, 15.068972], [5.005413, 6.291736, 16.398659], [5.034222, 9.421382, 17.254106], [3.3648, 7.39271, 18.363688], [1.726569, 5.285944, 19.42018], [5.006322, 8.385806, 1.058256], [3.333153, 6.366798, 2.191655], [3.413221, 9.467416, 3.08309], [4.83581, 7.411433, 4.308675], [2.832961, 5.628202, 14.02116], [5.691901, 8.871112, 12.776904], [4.060942, 6.753431, 11.78933], [4.087905, 9.893384, 10.762569], [2.4207, 7.77975, 9.681599], [4.03507, 5.65187, 8.620326], [4.064511, 8.863771, 7.558651], [2.496489, 6.732566, 6.618694], [5.516211, 10.074536, 5.397358], [5.093285, 3.156213, 15.106921], [6.598829, 1.112499, 16.324442], [6.683108, 4.185476, 17.249149], [5.049273, 2.175609, 18.354473], [3.381565, 0.047601, 19.388514], [6.692117, 3.164314, 1.027329], [5.08812, 1.081603, 2.100254], [5.088177, 4.250901, 3.01413], [6.505381, 2.186246, 4.298417], [4.209727, 0.49962, 13.980717], [7.339619, 3.644674, 12.752018], [5.747363, 1.500315, 11.852331], [5.73439, 4.672321, 10.706373], [4.045712, 2.559849, 9.660182], [5.704592, 0.446977, 8.679459], [5.74502, 3.611218, 7.563046], [4.054182, 1.543622, 6.700549], [7.24118, 4.775624, 5.422057], [6.934352, 8.272881, 15.090055], [8.311444, 6.310063, 16.429381], [8.286418, 9.457594, 17.286899], [6.677909, 7.396694, 18.387253], [5.018504, 5.28261, 19.407303], [8.308248, 8.392222, 1.05129], [6.683941, 6.34929, 2.115296], [6.734952, 9.450774, 3.084852], [8.171415, 7.378789, 4.265814], [5.921622, 5.733511, 13.964559], [9.042827, 8.815248, 12.704607], [7.357026, 6.743457, 11.802535], [7.356748, 9.898457, 10.758976], [5.710038, 7.786418, 9.695995], [7.351443, 5.672014, 8.677708], [7.351195, 8.905466, 7.575425], [5.753357, 6.757106, 6.707986], [8.900988, 10.010894, 5.363396], [8.590502, 3.040338, 15.06127], [9.961732, 1.073281, 16.403763], [10.002841, 4.198685, 17.262034], [8.333072, 2.175234, 18.366005], [6.679272, 0.053001, 19.392857], [10.016325, 3.172568, 1.098797], [8.345168, 1.149262, 2.180997], [8.362429, 4.23674, 3.043948], [9.83174, 2.263416, 4.429752], [7.787321, 0.399247, 14.02169], [0.738649, 3.658101, 12.765517], [9.022261, 1.539216, 11.799166], [9.045431, 4.67213, 10.711204], [7.372668, 2.558792, 9.698308], [8.973604, 0.395203, 8.744599], [9.0559, 3.655693, 7.53453], [7.457644, 1.51399, 6.708495], [0.351018, 5.019912, 5.307061], [0.135214, 8.386513, 15.124444], [1.646486, 6.337141, 16.32867], [1.725151, 9.4156, 17.25342], [0.093663, 7.399186, 18.369084], [8.353995, 5.266125, 19.391773], [1.723303, 8.40837, 1.034459], [10.02042, 6.328503, 2.137322], [0.087679, 9.51461, 3.005115], [1.308628, 7.579217, 4.364133], [9.195111, 5.719513, 13.992023], [2.369086, 8.850859, 12.772843], [0.810871, 6.69745, 11.835655], [0.793104, 9.893175, 10.735523], [9.039616, 7.791078, 9.706816], [0.78517, 5.643956, 8.618856], [0.814134, 8.870385, 7.576126], [9.016789, 6.852414, 6.74771], [2.207312, 10.109124, 5.438235]]}}, {"cell": "Σ5(310) tilt boundary with one Zn", "site": "in place of one Ta, 0.4 Å from site 1, with like sites only 2.94 Å apart, 10 neighbours at 2.68–3.27 Å and the next at 3.55", "energy_from_the_grain_eV": -0.199, "k_mesh": [3, 3, 2], "energy_eV": -1067347.3481195972, "stress_GPa": [[3.8673, -0.2284, -0.119], [-0.2284, 2.3915, 0.1411], [-0.119, 0.1411, 0.2624]], "total_site_moment_bohr_magnetons": 0.0, "start_made_by": "relaxation in the learned potential PET-OMat", "start_angstrom": {"symbols": ["Ta", "Ta", "Ta", "Ta", "Ta", "Ta", "Ta", "Ta", "Ta", "Ta", "Ta", "Ta", "Ta", "Ta", "Ta", "Ta", "Ta", "Ta", "Ta", "Ta", "Ta", "Ta", "Ta", "Ta", "Ta", "Ta", "Ta", "Ta", "Ta", "Ta", "Ta", "Ta", "Ta", "Ta", "Ta", "Ta", "Ta", "Ta", "Ta", "Ta", "Ta", "Ta", "Ta", "Ta", "Ta", "Ta", "Ta", "Ta", "Ta", "Ta", "Ta", "Ta", "Ta", "Ta", "Ta", "Ta", "Ta", "Ta", "Ta", "Ta", "Ta", "Ta", "Ta", "Ta", "Ta", "Ta", "Ta", "Ta", "Ta", "Ta", "Ta", "Ta", "Ta", "Ta", "Ta", "Ta", "Ta", "Ta", "Ta", "Ta", "Ta", "Ta", "Ta", "Ta", "Ta", "Ta", "Ta", "Ta", "Ta", "Ta", "Ta", "Ta", "Ta", "Ta", "Ta", "Ta", "Ta", "Ta", "Ta", "Zn", "Ta", "Ta", "Ta", "Ta", "Ta", "Ta", "Ta", "Ta"], "cell": [[9.9156, 0.0, 0.0], [0.0, 10.45196, 0.0], [0.0, 0.0, 19.384134]], "positions": [[2.067885, 2.93009, 15.023413], [3.30489, 1.026599, 16.41461], [3.328473, 4.15721, 17.258336], [1.666257, 2.096334, 18.372555], [9.916662, -0.017267, 19.387246], [3.302363, 3.106356, 1.041194], [1.655411, 1.060533, 2.144324], [1.682887, 4.172526, 3.033563], [3.077201, 2.169827, 4.332607], [1.138394, 0.345498, 14.064715], [4.151819, 3.659446, 12.703801], [2.467445, 1.585013, 11.875208], [2.478843, 4.746984, 10.764448], [0.834092, 2.642418, 9.745752], [2.476443, 0.529029, 8.697297], [2.487475, 3.69911, 7.587024], [0.87119, 1.57697, 6.693158], [3.911923, 4.78241, 5.398392], [3.493672, 8.292755, 15.098508], [4.950543, 6.293954, 16.384092], [4.950357, 9.386697, 17.295826], [3.300245, 7.325524, 18.362087], [1.660373, 5.217683, 19.384437], [4.951081, 8.33029, 1.038216], [3.302861, 6.292162, 2.1415], [3.331423, 9.396827, 3.02959], [4.718293, 7.402248, 4.327482], [2.888669, 5.621153, 14.041432], [5.763237, 8.916923, 12.713059], [4.143455, 6.799523, 11.795767], [4.148312, 9.994647, 10.721619], [2.489454, 7.864884, 9.697225], [4.132539, 5.741452, 8.668252], [4.141036, 8.926869, 7.564109], [2.515696, 6.796029, 6.683971], [5.551485, 10.020017, 5.389329], [5.234992, 3.106091, 15.069847], [6.592866, 1.059308, 16.396689], [6.646969, 4.187357, 17.26767], [4.983265, 2.124004, 18.393604], [3.303491, -0.010451, 19.403912], [6.610202, 3.111573, 1.044692], [4.963317, 1.064279, 2.153151], [4.987918, 4.177942, 3.034723], [6.375872, 2.176356, 4.335103], [4.370006, 0.478313, 14.031287], [7.402478, 3.689408, 12.739748], [5.802634, 1.567064, 11.828909], [5.80834, 4.756073, 10.710723], [4.139163, 2.637127, 9.70884], [5.793428, 0.528002, 8.678429], [5.801579, 3.697187, 7.575122], [4.172148, 1.579952, 6.689587], [7.227469, 4.775137, 5.40042], [6.714201, 8.392577, 15.152621], [8.247382, 6.265779, 16.276153], [8.28671, 9.360186, 17.243317], [6.635608, 7.339231, 18.35522], [4.964082, 5.228407, 19.398451], [8.255181, 8.330319, 1.028622], [6.613799, 6.294227, 2.142298], [6.641504, 9.394034, 3.037369], [8.048532, 7.382814, 4.32194], [5.968254, 5.768557, 13.996608], [9.026707, 8.913996, 12.765655], [7.398525, 6.829191, 11.763187], [7.47112, 9.983218, 10.745132], [5.78818, 7.880408, 9.674442], [7.441501, 5.750912, 8.684129], [7.450704, 8.931679, 7.569142], [5.832607, 6.799734, 6.670261], [8.882445, 9.995621, 5.396029], [8.505045, 3.15878, 15.101716], [9.873627, 1.070226, 16.339476], [9.939447, 4.122808, 17.277037], [8.287883, 2.10685, 18.37244], [6.61982, -0.001935, 19.404436], [9.913546, 3.105603, 1.032665], [8.265841, 1.062726, 2.144953], [8.297723, 4.172555, 3.035024], [9.696092, 2.159431, 4.328603], [7.619999, 0.55097, 14.010006], [0.801086, 3.789275, 12.84348], [9.146941, 1.597927, 11.89823], [9.119048, 4.757613, 10.760552], [7.465667, 2.643103, 9.727526], [9.096177, 0.528646, 8.698637], [9.106582, 3.696355, 7.591437], [7.4905, 1.574553, 6.682848], [0.604976, 4.773523, 5.400749], [0.274224, 8.240688, 15.074552], [1.616873, 6.20045, 16.325013], [1.628904, 9.365899, 17.246487], [-0.002028, 7.299874, 18.316909], [8.263717, 5.230415, 19.390707], [1.642338, 8.322685, 1.021997], [9.91827, 6.288205, 2.132125], [0.027318, 9.392486, 3.022599], [1.414438, 7.392455, 4.329088], [9.059238, 5.788754, 13.75973], [2.485065, 8.893743, 12.702066], [0.872862, 6.810255, 11.839908], [0.833909, 9.968005, 10.760742], [9.10955, 7.867661, 9.71142], [0.828176, 5.748172, 8.708311], [0.838298, 8.928771, 7.580972], [9.135094, 6.799687, 6.687204], [2.247134, 10.009596, 5.388835]]}, "relaxed_by_dft_angstrom": {"symbols": ["Ta", "Ta", "Ta", "Ta", "Ta", "Ta", "Ta", "Ta", "Ta", "Ta", "Ta", "Ta", "Ta", "Ta", "Ta", "Ta", "Ta", "Ta", "Ta", "Ta", "Ta", "Ta", "Ta", "Ta", "Ta", "Ta", "Ta", "Ta", "Ta", "Ta", "Ta", "Ta", "Ta", "Ta", "Ta", "Ta", "Ta", "Ta", "Ta", "Ta", "Ta", "Ta", "Ta", "Ta", "Ta", "Ta", "Ta", "Ta", "Ta", "Ta", "Ta", "Ta", "Ta", "Ta", "Ta", "Ta", "Ta", "Ta", "Ta", "Ta", "Ta", "Ta", "Ta", "Ta", "Ta", "Ta", "Ta", "Ta", "Ta", "Ta", "Ta", "Ta", "Ta", "Ta", "Ta", "Ta", "Ta", "Ta", "Ta", "Ta", "Ta", "Ta", "Ta", "Ta", "Ta", "Ta", "Ta", "Ta", "Ta", "Ta", "Ta", "Ta", "Ta", "Ta", "Ta", "Ta", "Ta", "Ta", "Ta", "Zn", "Ta", "Ta", "Ta", "Ta", "Ta", "Ta", "Ta", "Ta"], "cell": [[9.9156, 0.0, 0.0], [0.0, 10.45196, 0.0], [0.0, 0.0, 19.384134]], "positions": [[2.136437, 2.937371, 15.040102], [3.335432, 1.008722, 16.425431], [3.355939, 4.148439, 17.29154], [1.650731, 2.108601, 18.333274], [9.927662, -0.008929, 19.365375], [3.317697, 3.103139, 1.060944], [1.633916, 1.068668, 2.153884], [1.679095, 4.182675, 3.027896], [3.060392, 2.186735, 4.340954], [1.316042, 0.266868, 14.076907], [4.117911, 3.688293, 12.736226], [2.459515, 1.592516, 11.858661], [2.462229, 4.741692, 10.788421], [0.827467, 2.625708, 9.763819], [2.459042, 0.516918, 8.681026], [2.483141, 3.671208, 7.606619], [0.889036, 1.549114, 6.647917], [3.766791, 4.847845, 5.377689], [3.471841, 8.338587, 15.1195], [4.92446, 6.294362, 16.350887], [4.969573, 9.390435, 17.309218], [3.335958, 7.347284, 18.375871], [1.663429, 5.216758, 19.38209], [4.973666, 8.332194, 1.026355], [3.348631, 6.259554, 2.123979], [3.327549, 9.412988, 2.988858], [4.649988, 7.423345, 4.321807], [2.689746, 5.676585, 13.992316], [5.747943, 8.921678, 12.696401], [4.153031, 6.767969, 11.816211], [4.14081, 9.992948, 10.715616], [2.480818, 7.865387, 9.694924], [4.134422, 5.731556, 8.675224], [4.167126, 8.907317, 7.583857], [2.483128, 6.826299, 6.736245], [5.60622, 9.968972, 5.422915], [5.241367, 3.106039, 15.096835], [6.600356, 1.055114, 16.428481], [6.619268, 4.221847, 17.305944], [4.98888, 2.128271, 18.409658], [3.298868, 0.00561, 19.40756], [6.613748, 3.110221, 1.055871], [4.972375, 1.076, 2.152174], [5.031313, 4.153107, 3.098927], [6.532625, 2.081764, 4.284426], [4.344338, 0.508913, 13.994565], [7.397566, 3.681136, 12.702866], [5.755264, 1.593216, 11.787981], [5.785899, 4.76167, 10.715127], [4.119887, 2.64579, 9.701807], [5.783785, 0.514328, 8.691662], [5.76654, 3.715607, 7.553865], [4.176774, 1.563597, 6.680891], [7.319489, 4.732716, 5.413528], [6.678582, 8.405632, 15.136147], [8.240377, 6.293439, 16.247679], [8.331673, 9.357519, 17.18563], [6.65451, 7.344611, 18.336623], [4.986872, 5.231217, 19.411359], [8.284487, 8.33647, 1.031498], [6.60816, 6.298862, 2.148415], [6.644566, 9.416243, 3.021893], [8.000227, 7.415736, 4.336964], [6.007077, 5.738257, 13.981709], [8.983205, 8.931133, 12.874517], [7.400733, 6.838476, 11.778187], [7.489087, 9.981776, 10.781892], [5.78689, 7.867361, 9.688985], [7.436736, 5.743131, 8.666768], [7.461553, 8.900285, 7.594571], [5.839435, 6.782007, 6.634947], [8.728431, 10.071325, 5.371374], [8.291287, 3.24166, 15.160846], [9.856223, 1.11698, 16.211004], [9.942342, 4.154827, 17.225432], [8.325451, 2.122671, 18.322179], [6.650211, -0.001729, 19.383489], [9.925867, 3.108642, 1.007857], [8.318619, 1.034695, 2.101637], [8.298916, 4.191086, 2.996789], [9.599531, 2.19091, 4.33135], [7.436745, 0.647982, 13.962705], [0.759581, 3.736581, 12.878049], [9.149805, 1.571603, 11.949097], [9.124549, 4.744065, 10.764516], [7.459518, 2.643364, 9.727158], [9.104103, 0.524434, 8.709685], [9.132684, 3.671604, 7.604493], [7.453776, 1.599157, 6.737605], [0.654669, 4.728703, 5.431028], [0.438209, 8.130637, 15.039889], [1.720439, 6.229833, 16.436402], [1.61529, 9.400285, 17.246071], [0.001645, 7.321084, 18.324178], [8.280616, 5.23959, 19.387748], [1.629701, 8.333256, 1.037258], [9.92551, 6.302945, 2.135329], [0.066509, 9.370075, 3.085401], [1.574407, 7.300556, 4.28311], [9.066406, 5.782499, 13.749084], [2.496478, 8.820665, 12.664905], [0.804993, 6.818889, 11.822482], [0.811948, 9.964809, 10.780629], [9.091395, 7.870493, 9.718667], [0.808041, 5.741667, 8.723853], [0.796055, 8.947764, 7.561813], [9.14292, 6.780911, 6.673063], [2.366747, 9.949724, 5.410567]]}}, {"cell": "clean Σ5(210) tilt boundary", "k_mesh": [3, 5, 2], "energy_eV": -835308.8032134116, "stress_GPa": [[0.7953, 0.0157, -0.1755], [0.0157, 1.0416, 0.3076], [-0.1755, 0.3076, 0.9779]], "total_site_moment_bohr_magnetons": 0.0, "start_made_by": "relaxation in the learned potential PET-OMat", "start_angstrom": {"symbols": ["Ta", "Ta", "Ta", "Ta", "Ta", "Ta", "Ta", "Ta", "Ta", "Ta", "Ta", "Ta", "Ta", "Ta", "Ta", "Ta", "Ta", "Ta", "Ta", "Ta", "Ta", "Ta", "Ta", "Ta", "Ta", "Ta", "Ta", "Ta", "Ta", "Ta", "Ta", "Ta", "Ta", "Ta", "Ta", "Ta", "Ta", "Ta", "Ta", "Ta", "Ta", "Ta", "Ta", "Ta", "Ta", "Ta", "Ta", "Ta", "Ta", "Ta", "Ta", "Ta", "Ta", "Ta", "Ta", "Ta", "Ta", "Ta", "Ta", "Ta", "Ta", "Ta", "Ta", "Ta", "Ta", "Ta", "Ta", "Ta", "Ta", "Ta", "Ta", "Ta", "Ta", "Ta", "Ta", "Ta", "Ta", "Ta", "Ta", "Ta", "Ta", "Ta", "Ta", "Ta"], "cell": [[9.9156, 0.0, 0.0], [0.0, 7.390652, -0.0], [-0.110173, -1.354953, 21.16825]], "positions": [[2.331821, 5.720113, 16.46456], [0.707757, 3.437848, 17.27122], [2.367544, 1.198331, 17.72173], [0.707716, -0.966713, 18.577754], [2.358245, 4.180233, 19.387665], [0.709623, 1.94522, 20.054784], [2.362654, -0.242961, 20.779695], [0.817582, 6.259807, 0.418793], [2.470614, 4.071626, 1.143704], [0.821991, 1.836613, 1.810823], [2.47252, 6.983559, 2.620734], [0.812692, 4.818515, 3.476759], [2.47248, 2.578999, 3.927269], [0.848415, 0.296733, 4.733928], [2.388651, 2.924441, 15.149951], [0.732901, 0.554519, 15.19056], [2.448808, 5.698879, 13.828199], [0.764346, 3.420771, 13.027837], [2.407358, 1.151519, 12.613244], [0.765947, 6.351472, 11.695096], [2.420421, 4.150055, 10.894097], [0.759815, 1.866792, 10.304392], [2.41429, -0.334626, 9.503392], [0.772878, 4.865328, 8.585244], [2.41589, 2.596075, 8.170651], [0.731429, 0.317967, 7.370289], [2.447335, 5.462327, 6.007928], [0.791585, 3.092405, 6.048538], [5.637021, 5.720113, 16.46456], [4.012957, 3.437848, 17.27122], [5.672744, 1.198331, 17.72173], [4.012916, -0.966713, 18.577754], [5.663445, 4.180233, 19.387665], [4.014823, 1.94522, 20.054784], [5.667854, -0.242961, 20.779695], [4.122782, 6.259807, 0.418793], [5.775814, 4.071626, 1.143704], [4.127191, 1.836613, 1.810823], [5.77772, 6.983559, 2.620734], [4.117892, 4.818515, 3.476759], [5.77768, 2.578999, 3.927269], [4.153615, 0.296733, 4.733928], [5.693851, 2.924441, 15.149951], [4.038101, 0.554519, 15.19056], [5.754008, 5.698879, 13.828199], [4.069546, 3.420771, 13.027837], [5.712558, 1.151519, 12.613244], [4.071147, 6.351472, 11.695096], [5.725621, 4.150055, 10.894097], [4.065015, 1.866792, 10.304392], [5.71949, -0.334626, 9.503392], [4.078078, 4.865328, 8.585244], [5.72109, 2.596075, 8.170651], [4.036629, 0.317967, 7.370289], [5.752535, 5.462327, 6.007928], [4.096785, 3.092405, 6.048538], [8.942221, 5.720113, 16.46456], [7.318157, 3.437848, 17.27122], [8.977944, 1.198331, 17.72173], [7.318116, -0.966713, 18.577754], [8.968645, 4.180233, 19.387665], [7.320023, 1.94522, 20.054784], [8.973054, -0.242961, 20.779695], [7.427982, 6.259807, 0.418793], [9.081014, 4.071626, 1.143704], [7.432391, 1.836613, 1.810823], [9.08292, 6.983559, 2.620734], [7.423092, 4.818515, 3.476759], [9.08288, 2.578999, 3.927269], [7.458815, 0.296733, 4.733928], [8.999051, 2.924441, 15.149951], [7.343301, 0.554519, 15.19056], [9.059208, 5.698879, 13.828199], [7.374746, 3.420771, 13.027837], [9.017758, 1.151519, 12.613244], [7.376347, 6.351472, 11.695096], [9.030821, 4.150055, 10.894097], [7.370215, 1.866792, 10.304392], [9.02469, -0.334626, 9.503392], [7.383278, 4.865328, 8.585244], [9.02629, 2.596075, 8.170651], [7.341829, 0.317967, 7.370289], [9.057735, 5.462327, 6.007928], [7.401985, 3.092405, 6.048538]]}, "relaxed_by_dft_angstrom": {"symbols": ["Ta", "Ta", "Ta", "Ta", "Ta", "Ta", "Ta", "Ta", "Ta", "Ta", "Ta", "Ta", "Ta", "Ta", "Ta", "Ta", "Ta", "Ta", "Ta", "Ta", "Ta", "Ta", "Ta", "Ta", "Ta", "Ta", "Ta", "Ta", "Ta", "Ta", "Ta", "Ta", "Ta", "Ta", "Ta", "Ta", "Ta", "Ta", "Ta", "Ta", "Ta", "Ta", "Ta", "Ta", "Ta", "Ta", "Ta", "Ta", "Ta", "Ta", "Ta", "Ta", "Ta", "Ta", "Ta", "Ta", "Ta", "Ta", "Ta", "Ta", "Ta", "Ta", "Ta", "Ta", "Ta", "Ta", "Ta", "Ta", "Ta", "Ta", "Ta", "Ta", "Ta", "Ta", "Ta", "Ta", "Ta", "Ta", "Ta", "Ta", "Ta", "Ta", "Ta", "Ta"], "cell": [[9.9156, 0.0, 0.0], [0.0, 7.390652, 0.0], [-0.110173, -1.354953, 21.16825]], "positions": [[2.364726, 5.75536, 16.463257], [0.719216, 3.47511, 17.212908], [2.372584, 1.212873, 17.732911], [0.716067, -0.950375, 18.573926], [2.365039, 4.183487, 19.363281], [0.711628, 1.952813, 20.061091], [2.363083, -0.239271, 20.784407], [0.817154, 6.256117, 0.414081], [2.468608, 4.064034, 1.137398], [0.815198, 1.833359, 1.835207], [2.464169, 6.967221, 2.624562], [0.807653, 4.803973, 3.465577], [2.461021, 2.541736, 3.985581], [0.815511, 0.261486, 4.735232], [2.391079, 2.833322, 15.153283], [0.73687, 0.506057, 15.173899], [2.424393, 5.732761, 13.83112], [0.758031, 3.450797, 13.090516], [2.407962, 1.176406, 12.5863], [0.762352, 6.370511, 11.702015], [2.417459, 4.134384, 10.928939], [0.762777, 1.882463, 10.269549], [2.417885, -0.353665, 9.496474], [0.772275, 4.84044, 8.612188], [2.422205, 2.56605, 8.107973], [0.755844, 0.284086, 7.367368], [2.443366, 5.51079, 6.024589], [0.789157, 3.183525, 6.045205], [5.669926, 5.75536, 16.463257], [4.024416, 3.47511, 17.212908], [5.677784, 1.212873, 17.732911], [4.021267, -0.950375, 18.573926], [5.670239, 4.183487, 19.363281], [4.016828, 1.952813, 20.061091], [5.668283, -0.239271, 20.784407], [4.122354, 6.256117, 0.414081], [5.773808, 4.064034, 1.137398], [4.120398, 1.833359, 1.835207], [5.769369, 6.967221, 2.624562], [4.112853, 4.803973, 3.465577], [5.766221, 2.541736, 3.985581], [4.120711, 0.261486, 4.735232], [5.696279, 2.833322, 15.153283], [4.04207, 0.506057, 15.173899], [5.729593, 5.732761, 13.83112], [4.063231, 3.450797, 13.090516], [5.713162, 1.176406, 12.5863], [4.067552, 6.370511, 11.702015], [5.722659, 4.134384, 10.928939], [4.067977, 1.882463, 10.269549], [5.723085, -0.353665, 9.496474], [4.077475, 4.84044, 8.612188], [5.727405, 2.56605, 8.107973], [4.061044, 0.284086, 7.367368], [5.748566, 5.51079, 6.024589], [4.094357, 3.183525, 6.045205], [8.975126, 5.75536, 16.463257], [7.329616, 3.47511, 17.212908], [8.982984, 1.212873, 17.732911], [7.326467, -0.950375, 18.573926], [8.975439, 4.183487, 19.363281], [7.322028, 1.952813, 20.061091], [8.973483, -0.239271, 20.784407], [7.427554, 6.256117, 0.414081], [9.079008, 4.064034, 1.137398], [7.425598, 1.833359, 1.835207], [9.074569, 6.967221, 2.624562], [7.418053, 4.803973, 3.465577], [9.071421, 2.541736, 3.985581], [7.425911, 0.261486, 4.735232], [9.001479, 2.833322, 15.153283], [7.34727, 0.506057, 15.173899], [9.034793, 5.732761, 13.83112], [7.368431, 3.450797, 13.090516], [9.018362, 1.176406, 12.5863], [7.372752, 6.370511, 11.702015], [9.027859, 4.134384, 10.928939], [7.373177, 1.882463, 10.269549], [9.028285, -0.353665, 9.496474], [7.382675, 4.84044, 8.612188], [9.032605, 2.56605, 8.107973], [7.366244, 0.284086, 7.367368], [9.053766, 5.51079, 6.024589], [7.399557, 3.183525, 6.045205]]}}, {"cell": "Σ5(210) tilt boundary with one Zn", "site": "in place of one Ta, 0.1 Å from site 2, 12 neighbours at 2.71–3.30 Å and the next at 4.42", "energy_from_the_grain_eV": -0.731, "k_mesh": [3, 5, 2], "energy_eV": -828690.5269046256, "stress_GPa": [[1.3365, 0.0042, -0.2099], [0.0042, 1.4662, 0.2884], [-0.2099, 0.2884, 1.5827]], "total_site_moment_bohr_magnetons": 0.0, "start_made_by": "relaxation in the learned potential PET-OMat", "start_angstrom": {"symbols": ["Ta", "Ta", "Ta", "Ta", "Ta", "Ta", "Ta", "Ta", "Ta", "Ta", "Ta", "Ta", "Ta", "Ta", "Ta", "Ta", "Ta", "Ta", "Ta", "Ta", "Ta", "Ta", "Ta", "Ta", "Ta", "Ta", "Ta", "Zn", "Ta", "Ta", "Ta", "Ta", "Ta", "Ta", "Ta", "Ta", "Ta", "Ta", "Ta", "Ta", "Ta", "Ta", "Ta", "Ta", "Ta", "Ta", "Ta", "Ta", "Ta", "Ta", "Ta", "Ta", "Ta", "Ta", "Ta", "Ta", "Ta", "Ta", "Ta", "Ta", "Ta", "Ta", "Ta", "Ta", "Ta", "Ta", "Ta", "Ta", "Ta", "Ta", "Ta", "Ta", "Ta", "Ta", "Ta", "Ta", "Ta", "Ta", "Ta", "Ta", "Ta", "Ta", "Ta", "Ta"], "cell": [[9.9156, 0.0, 0.0], [0.0, 7.390652, 0.0], [-0.110173, -1.354953, 21.16825]], "positions": [[2.345364, 5.752408, 16.464366], [0.712279, 3.468627, 17.221743], [2.366052, 1.20479, 17.742382], [0.705867, -0.961592, 18.593187], [2.353529, 4.173903, 19.377848], [0.70036, 1.94456, 20.081022], [2.350815, -0.247754, 20.802243], [0.803494, 6.249298, 0.427835], [2.44964, 4.049318, 1.177045], [0.796527, 1.828381, 1.881605], [2.441354, 6.959471, 2.650926], [0.796101, 4.803723, 3.496586], [2.42638, 2.536921, 4.028332], [0.771076, 0.262923, 4.731539], [2.395556, 2.838065, 15.155115], [0.742762, 0.508046, 15.166576], [2.456549, 5.729588, 13.826374], [0.777389, 3.438028, 13.080299], [2.424689, 1.163113, 12.580454], [0.783167, 6.355936, 11.683934], [2.435454, 4.105749, 10.90734], [0.788279, 1.863946, 10.231996], [2.436361, -0.375212, 9.457347], [0.788668, 4.830927, 8.605272], [2.432026, 2.566605, 8.077726], [0.813063, 0.304421, 7.356426], [2.454582, 5.625971, 6.0699], [0.793873, 3.357224, 6.049181], [5.652344, 5.749721, 16.464851], [4.016896, 3.46785, 17.220784], [5.672226, 1.205212, 17.741562], [4.011068, -0.959246, 18.586231], [5.658745, 4.173395, 19.377401], [4.00183, 1.943894, 20.076921], [5.655015, -0.246003, 20.804229], [4.105291, 6.245286, 0.432357], [5.759828, 4.054667, 1.14841], [4.105044, 1.827331, 1.855307], [5.751032, 6.955803, 2.636588], [4.085276, 4.789678, 3.483534], [5.747478, 2.547086, 4.013826], [4.07494, 0.297349, 4.735433], [5.702697, 2.832262, 15.157279], [4.046388, 0.504919, 15.179628], [5.762636, 5.726199, 13.827382], [4.080699, 3.439347, 13.086529], [5.729565, 1.161812, 12.57997], [4.085602, 6.350372, 11.682597], [5.743998, 4.108969, 10.932964], [4.09687, 1.859372, 10.26199], [5.747959, -0.374462, 9.480156], [4.08292, 4.81821, 8.617606], [5.755003, 2.569509, 8.090947], [4.111851, 0.32903, 7.365544], [5.750741, 5.549199, 6.052356], [4.08409, 3.261209, 6.052121], [8.958889, 5.750752, 16.464017], [7.323559, 3.467452, 17.221001], [8.978843, 1.204085, 17.742187], [7.316365, -0.959782, 18.586343], [8.963904, 4.173553, 19.378014], [7.314075, 1.943712, 20.077217], [8.959654, -0.247905, 20.802181], [7.417265, 6.245151, 0.432557], [9.070093, 4.049456, 1.177367], [7.40403, 1.827557, 1.85541], [9.060845, 6.959404, 2.650843], [7.421793, 4.789357, 3.482846], [9.068859, 2.537436, 4.027121], [7.382331, 0.299449, 4.73536], [9.009144, 2.836265, 15.155356], [7.353379, 0.503507, 15.177874], [9.069264, 5.727868, 13.826482], [7.390272, 3.438679, 13.085952], [9.035083, 1.16244, 12.580345], [7.39636, 6.350536, 11.683249], [9.053092, 4.10602, 10.906668], [7.394317, 1.859239, 10.262437], [9.0599, -0.375158, 9.45755], [7.411177, 4.818447, 8.61677], [9.076866, 2.565441, 8.078955], [7.42756, 0.326589, 7.365656], [9.044952, 5.627262, 6.068397], [7.418229, 3.261044, 6.051188]]}, "relaxed_by_dft_angstrom": {"symbols": ["Ta", "Ta", "Ta", "Ta", "Ta", "Ta", "Ta", "Ta", "Ta", "Ta", "Ta", "Ta", "Ta", "Ta", "Ta", "Ta", "Ta", "Ta", "Ta", "Ta", "Ta", "Ta", "Ta", "Ta", "Ta", "Ta", "Ta", "Zn", "Ta", "Ta", "Ta", "Ta", "Ta", "Ta", "Ta", "Ta", "Ta", "Ta", "Ta", "Ta", "Ta", "Ta", "Ta", "Ta", "Ta", "Ta", "Ta", "Ta", "Ta", "Ta", "Ta", "Ta", "Ta", "Ta", "Ta", "Ta", "Ta", "Ta", "Ta", "Ta", "Ta", "Ta", "Ta", "Ta", "Ta", "Ta", "Ta", "Ta", "Ta", "Ta", "Ta", "Ta", "Ta", "Ta", "Ta", "Ta", "Ta", "Ta", "Ta", "Ta", "Ta", "Ta", "Ta", "Ta"], "cell": [[9.9156, 0.0, 0.0], [0.0, 7.390652, 0.0], [-0.110173, -1.354953, 21.16825]], "positions": [[2.370137, 5.757015, 16.473105], [0.722701, 3.472286, 17.216604], [2.374231, 1.207549, 17.73897], [0.717618, -0.959473, 18.591475], [2.364169, 4.174784, 19.375729], [0.711891, 1.950274, 20.079291], [2.36277, -0.244897, 20.798497], [0.817272, 6.26121, 0.421697], [2.463757, 4.050747, 1.1711], [0.813983, 1.823765, 1.869882], [2.461313, 6.971705, 2.642417], [0.805781, 4.806625, 3.476517], [2.44975, 2.563713, 3.996793], [0.813746, 0.273308, 4.742822], [2.392635, 2.833673, 15.154293], [0.741389, 0.500316, 15.14349], [2.417875, 5.713881, 13.836196], [0.760319, 3.427111, 13.077173], [2.417255, 1.1632, 12.579099], [0.765139, 6.368294, 11.711611], [2.418012, 4.116916, 10.910934], [0.769665, 1.869092, 10.240002], [2.425194, -0.358249, 9.49628], [0.777722, 4.836102, 8.611884], [2.412806, 2.575663, 8.10248], [0.768261, 0.26724, 7.384291], [2.439396, 5.560406, 6.029511], [0.791389, 3.281115, 6.048611], [5.67365, 5.749276, 16.479248], [4.027417, 3.467706, 17.220366], [5.680073, 1.205867, 17.73637], [4.021144, -0.95957, 18.588163], [5.671212, 4.174386, 19.373388], [4.012281, 1.948505, 20.076375], [5.668431, -0.243926, 20.802047], [4.115877, 6.249841, 0.433173], [5.773118, 4.063559, 1.150177], [4.136087, 1.822557, 1.846432], [5.768786, 6.961592, 2.633713], [4.104721, 4.797385, 3.466381], [5.763244, 2.550878, 4.022652], [4.100526, 0.312524, 4.747085], [5.699397, 2.82456, 15.159293], [4.04524, 0.501811, 15.15603], [5.726738, 5.720275, 13.84234], [4.064797, 3.432216, 13.087029], [5.718193, 1.166298, 12.577709], [4.069114, 6.355642, 11.700929], [5.726377, 4.126316, 10.931685], [4.091311, 1.869246, 10.26435], [5.729348, -0.365286, 9.495515], [4.071853, 4.823921, 8.625892], [5.735699, 2.572479, 8.085477], [4.061775, 0.331748, 7.368855], [5.749469, 5.531635, 6.039001], [4.063814, 3.238598, 6.05577], [8.977255, 5.757049, 16.472762], [7.333166, 3.467875, 17.220226], [8.985913, 1.20756, 17.738765], [7.329771, -0.959349, 18.58817], [8.978446, 4.174612, 19.375945], [7.327382, 1.948356, 20.075933], [8.974175, -0.245036, 20.798367], [7.43347, 6.249746, 0.432578], [9.082266, 4.051067, 1.171871], [7.407596, 1.822683, 1.846391], [9.075469, 6.97261, 2.641624], [7.425849, 4.796543, 3.466809], [9.080345, 2.563047, 3.994457], [7.436255, 0.315765, 4.746131], [9.006529, 2.834438, 15.154268], [7.353003, 0.502733, 15.157324], [9.033073, 5.712684, 13.835912], [7.371543, 3.431274, 13.086145], [9.019599, 1.162695, 12.578916], [7.377215, 6.355462, 11.700169], [9.035487, 4.116814, 10.911404], [7.363132, 1.869137, 10.264491], [9.034002, -0.359007, 9.495331], [7.395657, 4.824941, 8.626064], [9.055002, 2.576187, 8.100646], [7.396782, 0.329314, 7.367799], [9.059974, 5.561491, 6.032889], [7.43516, 3.239109, 6.050858]]}}, {"cell": "Σ5(210) tilt boundary with one Zn", "site": "in place of one Ta, 0.3 Å from site 4, 12 neighbours at 2.68–3.29 Å and the next at 4.14", "energy_from_the_grain_eV": -0.663, "k_mesh": [3, 5, 2], "energy_eV": -828690.4642836412, "stress_GPa": [[1.759, -0.0037, -0.187], [-0.0037, 1.3604, 0.1318], [-0.187, 0.1318, 1.2639]], "total_site_moment_bohr_magnetons": 0.0, "start_made_by": "relaxation in the learned potential PET-OMat", "start_angstrom": {"symbols": ["Ta", "Zn", "Ta", "Ta", "Ta", "Ta", "Ta", "Ta", "Ta", "Ta", "Ta", "Ta", "Ta", "Ta", "Ta", "Ta", "Ta", "Ta", "Ta", "Ta", "Ta", "Ta", "Ta", "Ta", "Ta", "Ta", "Ta", "Ta", "Ta", "Ta", "Ta", "Ta", "Ta", "Ta", "Ta", "Ta", "Ta", "Ta", "Ta", "Ta", "Ta", "Ta", "Ta", "Ta", "Ta", "Ta", "Ta", "Ta", "Ta", "Ta", "Ta", "Ta", "Ta", "Ta", "Ta", "Ta", "Ta", "Ta", "Ta", "Ta", "Ta", "Ta", "Ta", "Ta", "Ta", "Ta", "Ta", "Ta", "Ta", "Ta", "Ta", "Ta", "Ta", "Ta", "Ta", "Ta", "Ta", "Ta", "Ta", "Ta", "Ta", "Ta", "Ta", "Ta"], "cell": [[9.9156, 0.0, 0.0], [0.0, 7.390652, 0.0], [-0.110173, -1.354953, 21.16825]], "positions": [[2.293553, 5.753106, 16.464023], [0.725703, 3.601565, 17.429306], [2.303584, 1.223743, 17.706906], [0.71576, -0.955271, 18.60679], [2.425163, 4.237583, 19.437158], [0.710013, 2.018901, 20.050166], [2.360892, -0.197668, 20.765515], [0.81455, 6.294504, 0.420758], [2.466286, 4.098592, 1.120316], [0.81223, 1.859552, 1.841785], [2.463955, 7.00184, 2.627363], [0.806691, 4.83016, 3.467313], [2.45903, 2.568372, 3.984638], [0.809785, 0.283218, 4.735093], [2.215962, 2.775206, 15.238366], [0.75071, 0.335084, 14.891127], [2.470883, 5.666219, 13.838382], [0.766346, 3.405514, 13.078983], [2.430016, 1.14, 12.559302], [0.76854, 6.347865, 11.721698], [2.437699, 4.099495, 10.950174], [0.769358, 1.854279, 10.262662], [2.423138, -0.383293, 9.496687], [0.775807, 4.819373, 8.627936], [2.430146, 2.555687, 8.108579], [0.772926, 0.278948, 7.37165], [2.445072, 5.516645, 6.05171], [0.790326, 3.195021, 6.046966], [5.674514, 5.742599, 16.442913], [3.97653, 3.506785, 17.193854], [5.677083, 1.257947, 17.727279], [4.014179, -0.90774, 18.534208], [5.670385, 4.217191, 19.332999], [4.006308, 1.989115, 20.036591], [5.665888, -0.196643, 20.761514], [4.137021, 6.297526, 0.419119], [5.772224, 4.092668, 1.135955], [4.116173, 1.871546, 1.827218], [5.766915, 7.002615, 2.612496], [4.112609, 4.829338, 3.469201], [5.763685, 2.564719, 3.984178], [4.1155, 0.277882, 4.737428], [5.687945, 2.779705, 15.195637], [4.012938, 0.486245, 15.206689], [5.734966, 5.700776, 13.826393], [4.047028, 3.395737, 13.157661], [5.720415, 1.156775, 12.612133], [4.07707, 6.335761, 11.70106], [5.731041, 4.090188, 10.976799], [4.080954, 1.858611, 10.274401], [5.731218, -0.382824, 9.49729], [4.084876, 4.816616, 8.636926], [5.735046, 2.555014, 8.113573], [4.079421, 0.277524, 7.373444], [5.749969, 5.51285, 6.066938], [4.096774, 3.19021, 6.049387], [9.047315, 5.754102, 16.470399], [7.378407, 3.501588, 17.185849], [9.041962, 1.220181, 17.718856], [7.329713, -0.911444, 18.536532], [8.916522, 4.233047, 19.42778], [7.329324, 1.990255, 20.039162], [8.970785, -0.198209, 20.765151], [7.410703, 6.29606, 0.41766], [9.078616, 4.098301, 1.120685], [7.424169, 1.87085, 1.827234], [9.070531, 7.0017, 2.627156], [7.41629, 4.829503, 3.468819], [9.067483, 2.567922, 3.984624], [7.41867, 0.278073, 4.73725], [9.198249, 2.760211, 15.250273], [7.38266, 0.489783, 15.204934], [8.995254, 5.651161, 13.838664], [7.393149, 3.391484, 13.175872], [9.007989, 1.138949, 12.561616], [7.374295, 6.334651, 11.704225], [9.015684, 4.097761, 10.95559], [7.375458, 1.858805, 10.275402], [9.037987, -0.383152, 9.4988], [7.384633, 4.816579, 8.63831], [9.039661, 2.555734, 8.110023], [7.384955, 0.278791, 7.373424], [9.055471, 5.517082, 6.049463], [7.400662, 3.190452, 6.049995]]}, "relaxed_by_dft_angstrom": {"symbols": ["Ta", "Zn", "Ta", "Ta", "Ta", "Ta", "Ta", "Ta", "Ta", "Ta", "Ta", "Ta", "Ta", "Ta", "Ta", "Ta", "Ta", "Ta", "Ta", "Ta", "Ta", "Ta", "Ta", "Ta", "Ta", "Ta", "Ta", "Ta", "Ta", "Ta", "Ta", "Ta", "Ta", "Ta", "Ta", "Ta", "Ta", "Ta", "Ta", "Ta", "Ta", "Ta", "Ta", "Ta", "Ta", "Ta", "Ta", "Ta", "Ta", "Ta", "Ta", "Ta", "Ta", "Ta", "Ta", "Ta", "Ta", "Ta", "Ta", "Ta", "Ta", "Ta", "Ta", "Ta", "Ta", "Ta", "Ta", "Ta", "Ta", "Ta", "Ta", "Ta", "Ta", "Ta", "Ta", "Ta", "Ta", "Ta", "Ta", "Ta", "Ta", "Ta", "Ta", "Ta"], "cell": [[9.9156, 0.0, 0.0], [0.0, 7.390652, 0.0], [-0.110173, -1.354953, 21.16825]], "positions": [[2.261527, 5.699027, 16.469859], [0.718512, 3.559103, 17.510595], [2.30632, 1.214462, 17.727638], [0.716446, -0.971404, 18.606294], [2.427879, 4.251966, 19.454661], [0.711665, 2.028498, 20.069206], [2.367037, -0.198958, 20.763909], [0.816999, 6.305945, 0.4435], [2.471933, 4.098656, 1.122305], [0.814192, 1.863289, 1.838246], [2.465842, 7.010393, 2.637908], [0.807504, 4.844505, 3.462387], [2.456965, 2.586446, 3.97756], [0.813814, 0.307583, 4.748554], [2.192928, 2.802517, 15.282026], [0.745937, 0.36849, 14.874523], [2.458677, 5.684618, 13.833441], [0.7625, 3.389019, 13.06637], [2.421951, 1.140596, 12.559891], [0.766791, 6.342331, 11.704616], [2.443692, 4.102411, 10.946195], [0.769305, 1.858144, 10.263262], [2.429107, -0.385752, 9.501059], [0.776707, 4.815376, 8.628644], [2.431824, 2.548723, 8.106069], [0.770086, 0.269536, 7.382632], [2.443569, 5.515468, 6.032481], [0.791599, 3.192072, 6.047412], [5.67633, 5.722978, 16.428022], [3.996612, 3.488125, 17.194961], [5.677145, 1.228, 17.722234], [4.016837, -0.924183, 18.536314], [5.66999, 4.221012, 19.326394], [4.007295, 1.990289, 20.030416], [5.667777, -0.186868, 20.755161], [4.139988, 6.303126, 0.422967], [5.773339, 4.089325, 1.129132], [4.119523, 1.873583, 1.826154], [5.769261, 7.003302, 2.623577], [4.11031, 4.834051, 3.465014], [5.765059, 2.57522, 3.978212], [4.114427, 0.298626, 4.746441], [5.700073, 2.772825, 15.16748], [4.006612, 0.494287, 15.183406], [5.723894, 5.693521, 13.82494], [4.037193, 3.400082, 13.153752], [5.718689, 1.162205, 12.609743], [4.073995, 6.331623, 11.7004], [5.727838, 4.091436, 10.966828], [4.077726, 1.858302, 10.276018], [5.729988, -0.378511, 9.504198], [4.083084, 4.812255, 8.626911], [5.73444, 2.54683, 8.110314], [4.081902, 0.264377, 7.379459], [5.750092, 5.515733, 6.022441], [4.098735, 3.189296, 6.043039], [9.074128, 5.699169, 16.470268], [7.3639, 3.484257, 17.195021], [9.048116, 1.210834, 17.730241], [7.330803, -0.924687, 18.539414], [8.914586, 4.249946, 19.452673], [7.330134, 1.989895, 20.032157], [8.968665, -0.199552, 20.765253], [7.409602, 6.302394, 0.4225], [9.074978, 4.099067, 1.122438], [7.425177, 1.873376, 1.826318], [9.071639, 7.009974, 2.637433], [7.4202, 4.833975, 3.46353], [9.073143, 2.586173, 3.977899], [7.426131, 0.298905, 4.746665], [9.206369, 2.795783, 15.283262], [7.393352, 0.491683, 15.18151], [8.997063, 5.678435, 13.830336], [7.400055, 3.399435, 13.156988], [9.014334, 1.141125, 12.55806], [7.374107, 6.331965, 11.700192], [9.009051, 4.102248, 10.9465], [7.376361, 1.85747, 10.276145], [9.030594, -0.385369, 9.500938], [7.386026, 4.812576, 8.626824], [9.037289, 2.549418, 8.106496], [7.376614, 0.265182, 7.379133], [9.056806, 5.515899, 6.031627], [7.400708, 3.189712, 6.04339]]}}, {"cell": "Σ5(210) tilt boundary with one Zn", "site": "in place of one Ta, 0.3 Å from site 4, 12 neighbours at 2.68–3.30 Å and the next at 4.15", "energy_from_the_grain_eV": -0.591, "k_mesh": [3, 5, 2], "energy_eV": -828690.3937888944, "stress_GPa": [[1.6976, 0.0115, -0.1794], [0.0115, 1.4578, 0.3533], [-0.1794, 0.3533, 1.1839]], "total_site_moment_bohr_magnetons": 0.0, "start_made_by": "relaxation in the learned potential PET-OMat", "start_angstrom": {"symbols": ["Ta", "Ta", "Ta", "Ta", "Ta", "Ta", "Ta", "Ta", "Ta", "Ta", "Ta", "Ta", "Ta", "Ta", "Ta", "Ta", "Ta", "Zn", "Ta", "Ta", "Ta", "Ta", "Ta", "Ta", "Ta", "Ta", "Ta", "Ta", "Ta", "Ta", "Ta", "Ta", "Ta", "Ta", "Ta", "Ta", "Ta", "Ta", "Ta", "Ta", "Ta", "Ta", "Ta", "Ta", "Ta", "Ta", "Ta", "Ta", "Ta", "Ta", "Ta", "Ta", "Ta", "Ta", "Ta", "Ta", "Ta", "Ta", "Ta", "Ta", "Ta", "Ta", "Ta", "Ta", "Ta", "Ta", "Ta", "Ta", "Ta", "Ta", "Ta", "Ta", "Ta", "Ta", "Ta", "Ta", "Ta", "Ta", "Ta", "Ta", "Ta", "Ta", "Ta", "Ta"], "cell": [[9.9156, 0.0, 0.0], [0.0, 7.390652, 0.0], [-0.110173, -1.354953, 21.16825]], "positions": [[2.414654, 5.683764, 16.474224], [0.722131, 3.431824, 17.239111], [2.390192, 1.167972, 17.757243], [0.719121, -0.986649, 18.579404], [2.386157, 4.136681, 19.360188], [0.715547, 1.912058, 20.071432], [2.363856, -0.279807, 20.795013], [0.819659, 6.221436, 0.41771], [2.472442, 4.034545, 1.139618], [0.816554, 1.804818, 1.845252], [2.465743, 6.94197, 2.632879], [0.810161, 4.785042, 3.469893], [2.4643, 2.525688, 3.994639], [0.812535, 0.253654, 4.74011], [2.200427, 2.776167, 15.070683], [0.73722, 0.353014, 15.402268], [2.343765, 5.746047, 13.845092], [0.75608, 3.593605, 12.872474], [2.356721, 1.215944, 12.607938], [0.762943, 6.408547, 11.702073], [2.472935, 4.230636, 10.861397], [0.76564, 1.987982, 10.294479], [2.42036, -0.276515, 9.544222], [0.776329, 4.910335, 8.602896], [2.421623, 2.612224, 8.136889], [0.751973, 0.310058, 7.373766], [2.449538, 5.517692, 6.001669], [0.791592, 3.190856, 6.057189], [5.678508, 5.728561, 16.488152], [4.008059, 3.417734, 17.145583], [5.681468, 1.186, 17.710539], [4.028155, -0.9985, 18.592732], [5.671173, 4.13011, 19.337358], [4.025693, 1.916122, 20.058172], [5.669863, -0.277902, 20.793389], [4.128547, 6.219773, 0.413609], [5.776364, 4.032009, 1.136515], [4.122258, 1.802922, 1.844849], [5.769888, 6.940864, 2.636344], [4.115887, 4.784264, 3.468017], [5.768478, 2.524403, 3.996021], [4.117486, 0.254709, 4.750202], [5.709532, 2.787004, 15.133435], [4.016974, 0.497801, 15.094564], [5.721088, 5.731833, 13.875211], [4.017531, 3.501141, 13.13023], [5.716701, 1.25367, 12.599069], [4.063354, 6.446298, 11.777737], [5.722992, 4.20735, 10.975561], [4.065046, 1.961637, 10.306899], [5.72477, -0.276257, 9.560416], [4.106584, 4.90501, 8.61148], [5.730584, 2.603009, 8.129406], [4.06167, 0.313192, 7.396098], [5.752532, 5.510725, 5.991862], [4.096446, 3.183434, 6.062552], [8.944439, 5.69487, 16.475064], [7.359008, 3.421446, 17.159811], [8.973989, 1.16798, 17.75986], [7.3274, -0.997792, 18.596263], [8.96359, 4.137566, 19.364807], [7.318284, 1.916046, 20.059041], [8.977137, -0.279341, 20.796553], [7.425022, 6.220055, 0.415011], [9.080316, 4.034502, 1.140196], [7.425862, 1.802867, 1.844957], [9.074099, 6.941444, 2.633438], [7.420339, 4.783923, 3.467898], [9.072942, 2.524546, 3.994628], [7.421263, 0.253632, 4.750391], [9.184922, 2.78716, 15.080099], [7.389681, 0.494758, 15.090701], [9.110056, 5.744703, 13.851335], [7.41633, 3.50681, 13.123152], [9.083957, 1.221284, 12.615728], [7.38223, 6.449718, 11.780782], [8.973608, 4.234685, 10.854375], [7.381139, 1.960111, 10.308963], [9.029257, -0.276048, 9.544533], [7.358652, 4.906712, 8.609212], [9.038801, 2.61245, 8.1378], [7.360088, 0.31288, 7.396633], [9.055192, 5.517737, 5.998871], [7.403999, 3.182002, 6.062562]]}, "relaxed_by_dft_angstrom": {"symbols": ["Ta", "Ta", "Ta", "Ta", "Ta", "Ta", "Ta", "Ta", "Ta", "Ta", "Ta", "Ta", "Ta", "Ta", "Ta", "Ta", "Ta", "Zn", "Ta", "Ta", "Ta", "Ta", "Ta", "Ta", "Ta", "Ta", "Ta", "Ta", "Ta", "Ta", "Ta", "Ta", "Ta", "Ta", "Ta", "Ta", "Ta", "Ta", "Ta", "Ta", "Ta", "Ta", "Ta", "Ta", "Ta", "Ta", "Ta", "Ta", "Ta", "Ta", "Ta", "Ta", "Ta", "Ta", "Ta", "Ta", "Ta", "Ta", "Ta", "Ta", "Ta", "Ta", "Ta", "Ta", "Ta", "Ta", "Ta", "Ta", "Ta", "Ta", "Ta", "Ta", "Ta", "Ta", "Ta", "Ta", "Ta", "Ta", "Ta", "Ta", "Ta", "Ta", "Ta", "Ta"], "cell": [[9.9156, 0.0, 0.0], [0.0, 7.390652, 0.0], [-0.110173, -1.354953, 21.16825]], "positions": [[2.40257, 5.698916, 16.477555], [0.719003, 3.413566, 17.257186], [2.385417, 1.177641, 17.768948], [0.716465, -0.984386, 18.593911], [2.388217, 4.148608, 19.363753], [0.713476, 1.920336, 20.071558], [2.371884, -0.277978, 20.800234], [0.818534, 6.224116, 0.409293], [2.469763, 4.031429, 1.143842], [0.81629, 1.8076, 1.844354], [2.466198, 6.941025, 2.622223], [0.808549, 4.775694, 3.476053], [2.459529, 2.513111, 4.008477], [0.814952, 0.233455, 4.722984], [2.185374, 2.824368, 15.031484], [0.735651, 0.388326, 15.460785], [2.327446, 5.709391, 13.837945], [0.762098, 3.564114, 12.791354], [2.346503, 1.203608, 12.597029], [0.765824, 6.389777, 11.674589], [2.484649, 4.233671, 10.849704], [0.768496, 1.98536, 10.263636], [2.433003, -0.280901, 9.51741], [0.776519, 4.920633, 8.593301], [2.432324, 2.631232, 8.143124], [0.767271, 0.340871, 7.353363], [2.448967, 5.514715, 6.043628], [0.791775, 3.193628, 6.060807], [5.67359, 5.720537, 16.487242], [3.999171, 3.425358, 17.16383], [5.678966, 1.192392, 17.724777], [4.025198, -0.9946, 18.596254], [5.670006, 4.139306, 19.347316], [4.020998, 1.920016, 20.060714], [5.669583, -0.270524, 20.792995], [4.126792, 6.218598, 0.417394], [5.77466, 4.031946, 1.143383], [4.121466, 1.807481, 1.848643], [5.770736, 6.938431, 2.627444], [4.113012, 4.774929, 3.475101], [5.765984, 2.508711, 3.998875], [4.116577, 0.231908, 4.733985], [5.699514, 2.780143, 15.157795], [4.00035, 0.510089, 15.14574], [5.722436, 5.724159, 13.880685], [4.037309, 3.488652, 13.132092], [5.718588, 1.224388, 12.607888], [4.06439, 6.433121, 11.753693], [5.726182, 4.19886, 10.988902], [4.070669, 1.950893, 10.303877], [5.728279, -0.263237, 9.542218], [4.107566, 4.909807, 8.617724], [5.733407, 2.626039, 8.135989], [4.080158, 0.338972, 7.373977], [5.751229, 5.50975, 6.034158], [4.101971, 3.185568, 6.059556], [8.936215, 5.704927, 16.475029], [7.358736, 3.426489, 17.170065], [8.974536, 1.176379, 17.767446], [7.325129, -0.995167, 18.596505], [8.955527, 4.148528, 19.364918], [7.320453, 1.920571, 20.060629], [8.966752, -0.278405, 20.800626], [7.424468, 6.218157, 0.417691], [9.079353, 4.030822, 1.143775], [7.425757, 1.806913, 1.847864], [9.074418, 6.940698, 2.622278], [7.419071, 4.774439, 3.475041], [9.073267, 2.513711, 4.007621], [7.431003, 0.232445, 4.734882], [9.207804, 2.826078, 15.032421], [7.393217, 0.509159, 15.141282], [9.132625, 5.707787, 13.838206], [7.396152, 3.490953, 13.129927], [9.091005, 1.206218, 12.597978], [7.381944, 6.43302, 11.756483], [8.966, 4.234852, 10.846407], [7.382968, 1.9511, 10.305831], [9.024165, -0.280017, 9.519487], [7.360595, 4.910458, 8.616025], [9.034783, 2.629692, 8.143737], [7.367559, 0.334982, 7.375211], [9.052968, 5.513249, 6.041245], [7.397427, 3.181552, 6.05903]]}}, {"cell": "Σ5(210) tilt boundary with one Zn", "site": "interstitial, 10 neighbours at 2.52–3.20 Å and the next at 4.00", "energy_from_the_grain_eV": -0.516, "k_mesh": [3, 5, 2], "energy_eV": -838634.5385890714, "stress_GPa": [[-1.2267, -0.0014, -0.2041], [-0.0014, 0.1768, -0.2868], [-0.2041, -0.2868, -1.1646]], "total_site_moment_bohr_magnetons": 0.0, "start_made_by": "relaxation in the learned potential PET-OMat", "start_angstrom": {"symbols": ["Ta", "Ta", "Ta", "Ta", "Ta", "Ta", "Ta", "Ta", "Ta", "Ta", "Ta", "Ta", "Ta", "Ta", "Ta", "Ta", "Ta", "Ta", "Ta", "Ta", "Ta", "Ta", "Ta", "Ta", "Ta", "Ta", "Ta", "Ta", "Ta", "Ta", "Ta", "Ta", "Ta", "Ta", "Ta", "Ta", "Ta", "Ta", "Ta", "Ta", "Ta", "Ta", "Ta", "Ta", "Ta", "Ta", "Ta", "Ta", "Ta", "Ta", "Ta", "Ta", "Ta", "Ta", "Ta", "Ta", "Ta", "Ta", "Ta", "Ta", "Ta", "Ta", "Ta", "Ta", "Ta", "Ta", "Ta", "Ta", "Ta", "Ta", "Ta", "Ta", "Ta", "Ta", "Ta", "Ta", "Ta", "Ta", "Ta", "Ta", "Ta", "Ta", "Ta", "Ta", "Zn"], "cell": [[9.9156, 0.0, 0.0], [0.0, 7.390652, 0.0], [-0.110173, -1.354953, 21.16825]], "positions": [[2.341586, 5.747015, 16.485121], [0.710021, 3.443422, 17.216242], [2.366936, 1.173415, 17.722687], [0.701828, -1.002853, 18.584068], [2.351086, 4.115508, 19.350639], [0.697633, 1.879735, 20.045093], [2.347205, -0.311365, 20.774619], [0.79715, 6.162262, 0.382108], [2.447526, 3.956974, 1.111182], [0.792873, 1.732656, 1.821929], [2.47977, 6.843827, 2.539956], [0.781514, 4.698914, 3.445284], [2.437574, 2.428659, 3.983039], [0.903669, 0.110874, 4.612691], [2.385884, 2.845309, 15.169656], [0.73615, 0.531592, 15.138406], [2.411243, 5.783143, 13.882119], [0.767942, 3.545223, 13.107933], [2.409558, 1.272789, 12.626957], [0.741086, 6.485741, 11.743445], [2.430369, 4.271489, 10.963715], [0.781448, 1.998263, 10.315775], [2.471587, -0.225548, 9.723763], [0.807196, 4.97615, 8.609703], [2.466767, 2.719947, 8.182703], [1.36856, 0.22394, 7.38358], [2.49073, 5.388052, 5.855253], [0.800061, 3.181352, 6.06746], [5.64996, 5.745601, 16.485099], [4.019526, 3.440898, 17.211744], [5.675335, 1.173397, 17.722562], [4.009653, -1.003075, 18.583383], [5.660027, 4.115575, 19.350587], [4.005105, 1.879654, 20.037166], [5.655908, -0.311487, 20.774715], [4.107218, 6.161163, 0.3711], [5.764365, 3.956932, 1.1115], [4.1002, 1.745207, 1.812307], [5.712858, 6.842818, 2.539176], [4.099278, 4.665275, 3.407515], [5.745139, 2.426321, 3.984926], [4.067925, 0.135255, 4.76571], [5.715182, 2.843912, 15.1699], [4.050137, 0.517779, 15.135367], [5.766829, 5.782308, 13.882724], [4.079578, 3.543379, 13.140006], [5.747162, 1.272577, 12.627027], [4.085531, 6.484698, 11.853448], [5.745956, 4.271238, 10.962457], [4.093219, 2.049611, 10.374848], [5.718571, -0.225729, 9.720214], [4.090934, 5.015259, 8.586301], [5.734684, 2.72274, 8.18213], [4.11951, 0.354671, 7.517353], [5.700732, 5.389083, 5.856271], [4.095112, 3.01524, 6.066261], [8.95443, 5.750622, 16.468937], [7.327425, 3.446884, 17.216285], [8.978172, 1.173381, 17.723609], [7.317456, -1.00296, 18.584001], [8.963445, 4.117032, 19.357144], [7.31221, 1.879735, 20.045156], [8.959136, -0.315654, 20.773673], [7.417798, 6.162023, 0.381863], [9.063481, 3.9675, 1.124533], [7.40637, 1.732315, 1.822575], [9.054227, 6.863021, 2.570951], [7.416962, 4.697917, 3.446322], [9.04944, 2.399248, 3.981615], [7.235883, 0.107791, 4.610193], [9.00566, 2.86689, 15.161518], [7.364669, 0.529091, 15.137326], [9.04848, 5.792142, 13.845842], [7.391703, 3.54556, 13.1048], [9.035745, 1.281619, 12.598494], [7.427048, 6.484539, 11.743166], [9.046565, 4.261822, 10.917003], [7.403789, 1.997851, 10.31521], [9.052354, -0.214888, 9.326265], [7.378716, 4.97723, 8.608339], [9.058326, 2.651305, 8.197334], [6.870774, 0.229367, 7.380795], [9.053379, 5.517599, 6.058285], [7.392064, 3.183822, 6.067708], [9.055901, 0.925605, 6.311321]]}, "relaxed_by_dft_angstrom": {"symbols": ["Ta", "Ta", "Ta", "Ta", "Ta", "Ta", "Ta", "Ta", "Ta", "Ta", "Ta", "Ta", "Ta", "Ta", "Ta", "Ta", "Ta", "Ta", "Ta", "Ta", "Ta", "Ta", "Ta", "Ta", "Ta", "Ta", "Ta", "Ta", "Ta", "Ta", "Ta", "Ta", "Ta", "Ta", "Ta", "Ta", "Ta", "Ta", "Ta", "Ta", "Ta", "Ta", "Ta", "Ta", "Ta", "Ta", "Ta", "Ta", "Ta", "Ta", "Ta", "Ta", "Ta", "Ta", "Ta", "Ta", "Ta", "Ta", "Ta", "Ta", "Ta", "Ta", "Ta", "Ta", "Ta", "Ta", "Ta", "Ta", "Ta", "Ta", "Ta", "Ta", "Ta", "Ta", "Ta", "Ta", "Ta", "Ta", "Ta", "Ta", "Ta", "Ta", "Ta", "Ta", "Zn"], "cell": [[9.9156, 0.0, 0.0], [0.0, 7.390652, 0.0], [-0.110173, -1.354953, 21.16825]], "positions": [[2.355267, 5.678107, 16.455706], [0.717655, 3.392355, 17.243671], [2.371653, 1.130735, 17.728755], [0.708148, -1.039198, 18.563296], [2.361687, 4.098345, 19.361289], [0.706476, 1.858133, 20.050948], [2.359025, -0.336276, 20.767017], [0.808085, 6.156048, 0.382949], [2.457563, 3.949843, 1.114198], [0.805475, 1.722129, 1.8115], [2.493855, 6.83696, 2.545957], [0.79922, 4.689298, 3.449721], [2.46116, 2.434448, 3.950639], [0.935091, 0.103954, 4.632784], [2.380641, 2.853835, 15.182112], [0.731548, 0.540207, 15.179523], [2.399536, 5.838176, 13.855101], [0.747202, 3.602677, 13.140818], [2.396862, 1.323479, 12.626202], [0.726528, 6.530488, 11.718981], [2.409555, 4.310571, 10.981083], [0.766331, 2.04775, 10.324633], [2.467739, -0.186034, 9.718529], [0.800756, 5.008977, 8.597058], [2.471511, 2.768648, 8.23746], [1.310939, 0.292262, 7.404208], [2.496112, 5.312018, 5.832607], [0.819778, 3.055936, 6.092405], [5.668137, 5.675536, 16.453373], [4.023616, 3.390503, 17.239501], [5.675457, 1.132269, 17.730135], [4.019326, -1.036423, 18.563614], [5.669202, 4.099148, 19.360331], [4.013963, 1.855471, 20.039655], [5.667331, -0.336466, 20.764444], [4.11873, 6.152466, 0.369258], [5.777808, 3.949918, 1.11187], [4.115999, 1.725059, 1.796371], [5.730128, 6.834716, 2.537256], [4.109545, 4.646682, 3.409596], [5.759257, 2.432594, 3.947485], [4.112768, 0.119449, 4.733635], [5.708923, 2.851958, 15.181875], [4.043578, 0.524034, 15.189082], [5.741117, 5.839269, 13.854075], [4.06385, 3.598691, 13.165935], [5.731649, 1.322179, 12.628049], [4.069698, 6.527792, 11.835742], [5.734049, 4.311313, 10.977673], [4.075605, 2.087819, 10.3967], [5.687882, -0.184055, 9.709181], [4.080687, 5.037706, 8.577451], [5.699795, 2.770209, 8.239405], [4.075649, 0.341861, 7.470449], [5.704304, 5.312962, 5.830538], [4.102834, 2.917996, 6.072243], [8.975039, 5.681566, 16.422343], [7.330387, 3.394221, 17.2441], [8.982782, 1.133773, 17.732896], [7.330824, -1.036391, 18.556532], [8.972793, 4.097257, 19.361185], [7.322137, 1.858468, 20.050131], [8.970249, -0.335773, 20.765012], [7.432283, 6.154705, 0.380041], [9.076661, 3.957536, 1.131085], [7.428903, 1.722071, 1.809648], [9.074812, 6.863836, 2.569545], [7.424773, 4.687289, 3.44665], [9.068203, 2.43685, 3.94826], [7.282507, 0.095573, 4.611624], [9.000067, 2.872055, 15.177422], [7.356745, 0.533806, 15.202652], [9.025755, 5.874849, 13.797592], [7.378704, 3.603142, 13.138064], [9.021215, 1.344537, 12.601276], [7.410415, 6.529089, 11.715885], [9.030257, 4.308593, 10.920054], [7.383714, 2.048318, 10.324843], [9.031641, -0.178832, 9.319825], [7.362772, 5.014141, 8.592111], [9.041419, 2.707051, 8.232981], [6.840147, 0.303743, 7.377074], [9.058835, 5.478172, 5.997442], [7.374927, 3.061567, 6.090748], [9.046941, 0.909456, 6.306094]]}}], "run_times": ["r²SCAN equation of state in the DFT code (1 atoms): 13 s on 16 vCPUs (Intel Xeon).", "vibrations with the learned potential PET-OMat (128 atoms): 99 s on 16 vCPUs (AMD EPYC).", "search for sites, and vibrations, with the learned potential PET-OMat, 4 runs (80 to 128 atoms): 109 to 214 s each on 16 vCPUs (AMD EPYC).", "r²SCAN relaxation, 13 runs (80 to 128 atoms): 41 to 1,481 s each on 16 vCPUs (AMD EPYC, Intel Xeon).", "search for the boundary's structure with the learned potential PET-OMat, 3 runs (80 to 108 atoms): 35 to 61 s each on 16 vCPUs (AMD EPYC)."]}